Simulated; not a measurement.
{"material": "Au in Rh at 600 K", "family": "solutes at the grain boundaries of liners, plugs and other chip metals", "design": {"metal": "Rh", "solute": "Au", "kelvin": 600}, "subject": "A solute's segregation to high-angle grain boundaries of a metal", "method": "The DFT code: r²SCAN with PAW at 420 eV and Gaussian smearing of 0.2 eV, extrapolated to none, with spin where the host is Co, and a starting spin on solutes that may keep one. One solute lies in a crystal of 96 to 128 atoms, or at one of three high-angle boundaries in a periodic bicrystal of 80 to 112. The learned potential PET-OMat (or PET-MAD, for Ti, and for O and F in Co, Mo and W) picks up to four sites at each, and DFT relaxes them. The boundaries' widths, the harmonic vibrations and the thermal expansion come from such a potential. White and Coghlan's isotherm combines the sites. Each energy is corrected, from DFT's stress, for the strain that the cell would release if the grain could swell or the boundary widen. The boundary's stiffness is the potential's.", "check_against_measurements": {"summary": "No usable free energy of one solute was found measured in any of these metals, so the checks are on others. On fourteen pairs in Cu, Ni, Al, Pt and Nb, the change between two solutes was 0.28 eV off, against 0.46 for predicting no change, and on ten in Fe it was 0.55 against 0.35, mostly since P and S were 1.1 and 0.7 eV too strong, with nearly every large change in the right direction. The measured values were about 0.6 of ours, so the error grows with the strength. Four pairs in hcp metals were checked, which is too few for a verdict. Ca and Y in Mg (−0.37 and −0.25 eV) were near the −0.32 and −0.27 that we derived from single boundaries' profiles (Mouhib 2024, whose own value from the peak is about −0.16, and Robson 2016). Co and Cr in Zr were too strong by 1.2 and 0.5 eV, against tracer diffusion's −0.07 and 0 (Corvalán Moya 2007), and the cause is unchecked. In an as-grown Ru film, which needn't be at equilibrium, one impurity that segregates in our calculation wasn't enriched at the boundaries (Wang and co-workers). Nothing checks the deepest site or the added volume, and the clean boundaries' energies, which the reports print, failed a check against hot metals, by threefold in W and Mo.", "properties": {"free energy of segregation to the boundaries": {"bar": "unchecked", "least_change_taken_as_resolved": "0.7 eV"}}, "failed": {"a clean boundary's energy": "an error in a change of 0.60 in the logarithm, against a bar of 0.30 and 0.50 for predicting no change"}}, "limits": "Three ordered boundaries stand for a polycrystal's. The sites fill independently, so solutes neither attract nor repel one another, beyond their own images 5 to 10 Å away. Whether the solute would dissolve or precipitate isn't tested. A site is set aside if the boundary rebuilds around it and stays so without the solute. In the small cell one grain can slide about 1 Å towards a solute. Such sites are kept, and their number is rough. A solute with no preference comes out near −0.05 eV, since the sites that are counted can make several monolayers. The boundaries in Ti, hcp Co and Au include twins or other boundaries of low energy, since some that are more general rebuild in the potential. r²SCAN in the DFT code gives hcp Co a fault of −75 mJ/m², against a measured 27 (Korner 1983), and magnetises Pd, which is held nonmagnetic here. The causes are unchecked. A solute with spin starts from one state in each cell, and no lower one is sought. In test cells of non-magnetic metals, of which only Cu's had a grain boundary, other starts lowered none by more than 0.13 eV, except Co in Au (0.7 eV). At the twist boundaries of Ti and hcp Co, the k-mesh lacks some of the cell's symmetry along its long axis, which the DFT code may warn of. The effect wasn't measured.", "values": [{"property": "volume that one dissolved atom adds", "value": 3.626, "unit": "Å³"}, {"property": "free energy of segregation to the boundaries", "value": -0.495, "unit": "eV"}, {"property": "segregation energy at the deepest site that was calculated", "value": -0.773, "unit": "eV"}], "free_energy_of_segregation_eV_by_kelvin": {"400": -0.492, "500": -0.494, "600": -0.495, "700": -0.497, "800": -0.499, "900": -0.502}, "report": "Rh is fcc here, with a = 3.800 Å and a bulk modulus of 282 GPa.\nIn the grain, Au (in place of one Rh, 12 neighbours at 2.73 Å and the next at 3.79) changes the volume by +3.63 Å³, or +26% of one Rh atom's. The learned potential PET-OMat relaxed that cell, and r²SCAN's forces on it were too small to ask for a further step.\nThe energy to move one Au from the grain to each site, without vibrations, so that a negative one attracts it. The learned potential PET-OMat picked and first relaxed these sites, and r²SCAN in the DFT code relaxed them further wherever its forces asked for that. A site's number names a place in that clean boundary, and is the same for every solute in this metal. Its count can take in other sites that are nearly alike.\n  Σ5(210) tilt, clean 1.48 J/m² at 0 K:\n    -0.77 eV, counted as 6.2 sites/nm² (in place of one Rh, 0.0 Å from site 2, 12 neighbours at 2.81–2.89 Å and the next at 3.80)\n    -0.41 eV, counted as 6.2 sites/nm² (in place of one Rh, 0.1 Å from site 3, 11 neighbours at 2.68–2.88 Å and the next at 3.54)\n    -0.36 eV, counted as 6.2 sites/nm² (in place of one Rh, 0.2 Å from site 3, 11 neighbours at 2.68–2.91 Å and the next at 3.53)\n  Σ9(221) tilt, clean 1.19 J/m² at 0 K:\n    -0.32 eV, counted as 9.2 sites/nm² (in place of one Rh, 0.1 Å from site 3, with like sites only 2.69 Å apart, 12 neighbours at 2.69–3.19 Å and the next at 3.67)\n    -0.21 eV, counted as 9.2 sites/nm² (in place of one Rh, 0.1 Å from site 2, with like sites only 2.69 Å apart, 10 neighbours at 2.55–2.77 Å and the next at 3.22)\n    -0.18 eV, counted as 9.2 sites/nm² (in place of one Rh, 0.1 Å from site 4, with like sites only 2.69 Å apart, 11 neighbours at 2.67–2.79 Å and the next at 3.70)\n  Σ5(100) twist, clean 1.22 J/m² at 0 K:\n    -0.64 eV, counted as 5.5 sites/nm² (in place of one Rh, 0.0 Å from site 2, 12 neighbours at 2.77–2.85 Å and the next at 3.79)\n    -0.32 eV, counted as 22.2 sites/nm² (in place of one Rh, 0.1 Å from site 1, with like sites only 2.46 Å apart, 10 neighbours at 2.53–2.81 Å and the next at 3.34)\n    +0.03 eV, counted as 24.9 sites/nm² (in place of one Rh, 0.0 Å from site 4, 12 neighbours at 2.72–2.73 Å and the next at 3.80)\nTo the three boundaries together, at 600 K and a quarter of a monolayer, the free energy of segregation is -0.50 eV. It would be -0.49 without the vibrations and thermal expansion, which are the learned potential's, on the structures that it relaxed.", "cells": [{"cell": "clean grain", "k_mesh": [6, 6, 6], "energy_eV": -692849.3279165209, "stress_GPa": [[-0.2297, 0.0, -0.0], [0.0, -0.2297, 0.0], [-0.0, 0.0, -0.2297]], "total_site_moment_bohr_magnetons": 0.0, "start_made_by": "the ideal lattice", "start_angstrom": {"symbols": ["Rh", "Rh", "Rh", "Rh", "Rh", "Rh", "Rh", "Rh", "Rh", "Rh", "Rh", "Rh", "Rh", "Rh", "Rh", "Rh", "Rh", "Rh", "Rh", "Rh", "Rh", "Rh", "Rh", "Rh", "Rh", "Rh", "Rh", "Rh", "Rh", "Rh", "Rh", "Rh", "Rh", "Rh", "Rh", "Rh", "Rh", "Rh", "Rh", "Rh", "Rh", "Rh", "Rh", "Rh", "Rh", "Rh", "Rh", "Rh", "Rh", "Rh", "Rh", "Rh", "Rh", "Rh", "Rh", "Rh", "Rh", "Rh", "Rh", "Rh", "Rh", "Rh", "Rh", "Rh", "Rh", "Rh", "Rh", "Rh", "Rh", "Rh", "Rh", "Rh", "Rh", "Rh", "Rh", "Rh", "Rh", "Rh", "Rh", "Rh", "Rh", "Rh", "Rh", "Rh", "Rh", "Rh", "Rh", "Rh", "Rh", "Rh", "Rh", "Rh", "Rh", "Rh", "Rh", "Rh", "Rh", "Rh", "Rh", "Rh", "Rh", "Rh", "Rh", "Rh", "Rh", "Rh", "Rh", "Rh"], "cell": [[11.3991, 0.0, 0.0], [0.0, 11.3991, 0.0], [0.0, 0.0, 11.3991]], "positions": [[0.0, 0.0, 0.0], [0.0, 1.89985, 1.89985], [1.89985, 0.0, 1.89985], [1.89985, 1.89985, 0.0], [0.0, 0.0, 3.7997], [0.0, 1.89985, 5.69955], [1.89985, 0.0, 5.69955], [1.89985, 1.89985, 3.7997], [0.0, 0.0, 7.5994], [0.0, 1.89985, 9.49925], [1.89985, 0.0, 9.49925], [1.89985, 1.89985, 7.5994], [0.0, 3.7997, 0.0], [0.0, 5.69955, 1.89985], [1.89985, 3.7997, 1.89985], [1.89985, 5.69955, 0.0], [0.0, 3.7997, 3.7997], [0.0, 5.69955, 5.69955], [1.89985, 3.7997, 5.69955], [1.89985, 5.69955, 3.7997], [0.0, 3.7997, 7.5994], [0.0, 5.69955, 9.49925], [1.89985, 3.7997, 9.49925], [1.89985, 5.69955, 7.5994], [0.0, 7.5994, 0.0], [0.0, 9.49925, 1.89985], [1.89985, 7.5994, 1.89985], [1.89985, 9.49925, 0.0], [0.0, 7.5994, 3.7997], [0.0, 9.49925, 5.69955], [1.89985, 7.5994, 5.69955], [1.89985, 9.49925, 3.7997], [0.0, 7.5994, 7.5994], [0.0, 9.49925, 9.49925], [1.89985, 7.5994, 9.49925], [1.89985, 9.49925, 7.5994], [3.7997, 0.0, 0.0], [3.7997, 1.89985, 1.89985], [5.69955, 0.0, 1.89985], [5.69955, 1.89985, 0.0], [3.7997, 0.0, 3.7997], [3.7997, 1.89985, 5.69955], [5.69955, 0.0, 5.69955], [5.69955, 1.89985, 3.7997], [3.7997, 0.0, 7.5994], [3.7997, 1.89985, 9.49925], [5.69955, 0.0, 9.49925], [5.69955, 1.89985, 7.5994], [3.7997, 3.7997, 0.0], [3.7997, 5.69955, 1.89985], [5.69955, 3.7997, 1.89985], [5.69955, 5.69955, 0.0], [3.7997, 3.7997, 3.7997], [3.7997, 5.69955, 5.69955], [5.69955, 3.7997, 5.69955], [5.69955, 5.69955, 3.7997], [3.7997, 3.7997, 7.5994], [3.7997, 5.69955, 9.49925], [5.69955, 3.7997, 9.49925], [5.69955, 5.69955, 7.5994], [3.7997, 7.5994, 0.0], [3.7997, 9.49925, 1.89985], [5.69955, 7.5994, 1.89985], [5.69955, 9.49925, 0.0], [3.7997, 7.5994, 3.7997], [3.7997, 9.49925, 5.69955], [5.69955, 7.5994, 5.69955], [5.69955, 9.49925, 3.7997], [3.7997, 7.5994, 7.5994], [3.7997, 9.49925, 9.49925], [5.69955, 7.5994, 9.49925], [5.69955, 9.49925, 7.5994], [7.5994, 0.0, 0.0], [7.5994, 1.89985, 1.89985], [9.49925, 0.0, 1.89985], [9.49925, 1.89985, 0.0], [7.5994, 0.0, 3.7997], [7.5994, 1.89985, 5.69955], [9.49925, 0.0, 5.69955], [9.49925, 1.89985, 3.7997], [7.5994, 0.0, 7.5994], [7.5994, 1.89985, 9.49925], [9.49925, 0.0, 9.49925], [9.49925, 1.89985, 7.5994], [7.5994, 3.7997, 0.0], [7.5994, 5.69955, 1.89985], [9.49925, 3.7997, 1.89985], [9.49925, 5.69955, 0.0], [7.5994, 3.7997, 3.7997], [7.5994, 5.69955, 5.69955], [9.49925, 3.7997, 5.69955], [9.49925, 5.69955, 3.7997], [7.5994, 3.7997, 7.5994], [7.5994, 5.69955, 9.49925], [9.49925, 3.7997, 9.49925], [9.49925, 5.69955, 7.5994], [7.5994, 7.5994, 0.0], [7.5994, 9.49925, 1.89985], [9.49925, 7.5994, 1.89985], [9.49925, 9.49925, 0.0], [7.5994, 7.5994, 3.7997], [7.5994, 9.49925, 5.69955], [9.49925, 7.5994, 5.69955], [9.49925, 9.49925, 3.7997], [7.5994, 7.5994, 7.5994], [7.5994, 9.49925, 9.49925], [9.49925, 7.5994, 9.49925], [9.49925, 9.49925, 7.5994]]}, "relaxed_by_dft_angstrom": {"symbols": ["Rh", "Rh", "Rh", "Rh", "Rh", "Rh", "Rh", "Rh", "Rh", "Rh", "Rh", "Rh", "Rh", "Rh", "Rh", "Rh", "Rh", "Rh", "Rh", "Rh", "Rh", "Rh", "Rh", "Rh", "Rh", "Rh", "Rh", "Rh", "Rh", "Rh", "Rh", "Rh", "Rh", "Rh", "Rh", "Rh", "Rh", "Rh", "Rh", "Rh", "Rh", "Rh", "Rh", "Rh", "Rh", "Rh", "Rh", "Rh", "Rh", "Rh", "Rh", "Rh", "Rh", "Rh", "Rh", "Rh", "Rh", "Rh", "Rh", "Rh", "Rh", "Rh", "Rh", "Rh", "Rh", "Rh", "Rh", "Rh", "Rh", "Rh", "Rh", "Rh", "Rh", "Rh", "Rh", "Rh", "Rh", "Rh", "Rh", "Rh", "Rh", "Rh", "Rh", "Rh", "Rh", "Rh", "Rh", "Rh", "Rh", "Rh", "Rh", "Rh", "Rh", "Rh", "Rh", "Rh", "Rh", "Rh", "Rh", "Rh", "Rh", "Rh", "Rh", "Rh", "Rh", "Rh", "Rh", "Rh"], "cell": [[11.3991, 0.0, 0.0], [0.0, 11.3991, 0.0], [0.0, 0.0, 11.3991]], "positions": [[-0.0, -0.0, -0.0], [-0.0, 1.89985, 1.89985], [1.89985, -0.0, 1.89985], [1.89985, 1.89985, -0.0], [-0.0, -0.0, 3.7997], [-0.0, 1.89985, 5.69955], [1.89985, -0.0, 5.69955], [1.89985, 1.89985, 3.7997], [-0.0, -0.0, 7.5994], [-0.0, 1.89985, 9.49925], [1.89985, -0.0, 9.49925], [1.89985, 1.89985, 7.5994], [-0.0, 3.7997, -0.0], [-0.0, 5.69955, 1.89985], [1.89985, 3.7997, 1.89985], [1.89985, 5.69955, -0.0], [-0.0, 3.7997, 3.7997], [-0.0, 5.69955, 5.69955], [1.89985, 3.7997, 5.69955], [1.89985, 5.69955, 3.7997], [-0.0, 3.7997, 7.5994], [-0.0, 5.69955, 9.49925], [1.89985, 3.7997, 9.49925], [1.89985, 5.69955, 7.5994], [-0.0, 7.5994, -0.0], [-0.0, 9.49925, 1.89985], [1.89985, 7.5994, 1.89985], [1.89985, 9.49925, -0.0], [-0.0, 7.5994, 3.7997], [-0.0, 9.49925, 5.69955], [1.89985, 7.5994, 5.69955], [1.89985, 9.49925, 3.7997], [-0.0, 7.5994, 7.5994], [-0.0, 9.49925, 9.49925], [1.89985, 7.5994, 9.49925], [1.89985, 9.49925, 7.5994], [3.7997, -0.0, -0.0], [3.7997, 1.89985, 1.89985], [5.69955, -0.0, 1.89985], [5.69955, 1.89985, -0.0], [3.7997, -0.0, 3.7997], [3.7997, 1.89985, 5.69955], [5.69955, -0.0, 5.69955], [5.69955, 1.89985, 3.7997], [3.7997, -0.0, 7.5994], [3.7997, 1.89985, 9.49925], [5.69955, -0.0, 9.49925], [5.69955, 1.89985, 7.5994], [3.7997, 3.7997, -0.0], [3.7997, 5.69955, 1.89985], [5.69955, 3.7997, 1.89985], [5.69955, 5.69955, -0.0], [3.7997, 3.7997, 3.7997], [3.7997, 5.69955, 5.69955], [5.69955, 3.7997, 5.69955], [5.69955, 5.69955, 3.7997], [3.7997, 3.7997, 7.5994], [3.7997, 5.69955, 9.49925], [5.69955, 3.7997, 9.49925], [5.69955, 5.69955, 7.5994], [3.7997, 7.5994, -0.0], [3.7997, 9.49925, 1.89985], [5.69955, 7.5994, 1.89985], [5.69955, 9.49925, -0.0], [3.7997, 7.5994, 3.7997], [3.7997, 9.49925, 5.69955], [5.69955, 7.5994, 5.69955], [5.69955, 9.49925, 3.7997], [3.7997, 7.5994, 7.5994], [3.7997, 9.49925, 9.49925], [5.69955, 7.5994, 9.49925], [5.69955, 9.49925, 7.5994], [7.5994, -0.0, -0.0], [7.5994, 1.89985, 1.89985], [9.49925, -0.0, 1.89985], [9.49925, 1.89985, -0.0], [7.5994, -0.0, 3.7997], [7.5994, 1.89985, 5.69955], [9.49925, -0.0, 5.69955], [9.49925, 1.89985, 3.7997], [7.5994, -0.0, 7.5994], [7.5994, 1.89985, 9.49925], [9.49925, -0.0, 9.49925], [9.49925, 1.89985, 7.5994], [7.5994, 3.7997, -0.0], [7.5994, 5.69955, 1.89985], [9.49925, 3.7997, 1.89985], [9.49925, 5.69955, -0.0], [7.5994, 3.7997, 3.7997], [7.5994, 5.69955, 5.69955], [9.49925, 3.7997, 5.69955], [9.49925, 5.69955, 3.7997], [7.5994, 3.7997, 7.5994], [7.5994, 5.69955, 9.49925], [9.49925, 3.7997, 9.49925], [9.49925, 5.69955, 7.5994], [7.5994, 7.5994, -0.0], [7.5994, 9.49925, 1.89985], [9.49925, 7.5994, 1.89985], [9.49925, 9.49925, -0.0], [7.5994, 7.5994, 3.7997], [7.5994, 9.49925, 5.69955], [9.49925, 7.5994, 5.69955], [9.49925, 9.49925, 3.7997], [7.5994, 7.5994, 7.5994], [7.5994, 9.49925, 9.49925], [9.49925, 7.5994, 9.49925], [9.49925, 9.49925, 7.5994]]}}, {"cell": "grain with one Au", "site": "in place of one Rh, 12 neighbours at 2.73 Å and the next at 3.79", "energy_from_the_grain_eV": 0.0, "k_mesh": [6, 6, 6], "energy_eV": -699596.813053977, "stress_GPa": [[-0.9202, 0.0, -0.0], [0.0, -0.9202, -0.0], [-0.0, -0.0, -0.9202]], "total_site_moment_bohr_magnetons": 0.0, "start_made_by": "relaxation in the learned potential PET-OMat", "start_angstrom": {"symbols": ["Au", "Rh", "Rh", "Rh", "Rh", "Rh", "Rh", "Rh", "Rh", "Rh", "Rh", "Rh", "Rh", "Rh", "Rh", "Rh", "Rh", "Rh", "Rh", "Rh", "Rh", "Rh", "Rh", "Rh", "Rh", "Rh", "Rh", "Rh", "Rh", "Rh", "Rh", "Rh", "Rh", "Rh", "Rh", "Rh", "Rh", "Rh", "Rh", "Rh", "Rh", "Rh", "Rh", "Rh", "Rh", "Rh", "Rh", "Rh", "Rh", "Rh", "Rh", "Rh", "Rh", "Rh", "Rh", "Rh", "Rh", "Rh", "Rh", "Rh", "Rh", "Rh", "Rh", "Rh", "Rh", "Rh", "Rh", "Rh", "Rh", "Rh", "Rh", "Rh", "Rh", "Rh", "Rh", "Rh", "Rh", "Rh", "Rh", "Rh", "Rh", "Rh", "Rh", "Rh", "Rh", "Rh", "Rh", "Rh", "Rh", "Rh", "Rh", "Rh", "Rh", "Rh", "Rh", "Rh", "Rh", "Rh", "Rh", "Rh", "Rh", "Rh", "Rh", "Rh", "Rh", "Rh", "Rh", "Rh"], "cell": [[11.3991, 0.0, 0.0], [0.0, 11.3991, 0.0], [0.0, 0.0, 11.3991]], "positions": [[0.001142, 0.002503, 0.005775], [0.001142, 1.93418, 1.937452], [1.932818, 0.002503, 1.937452], [1.932818, 1.93418, 0.005775], [0.001142, 0.002503, 3.800573], [0.001142, 1.902729, 5.705325], [1.901367, 0.002503, 5.705325], [1.903898, 1.90526, 3.810017], [0.001142, 0.002503, 7.610077], [0.001142, 1.93418, 9.473199], [1.932818, 0.002503, 9.473199], [1.903898, 1.90526, 7.600633], [0.001142, 3.797301, 0.005775], [0.001142, 5.702053, 1.906001], [1.903898, 3.806745, 1.908532], [1.901367, 5.702053, 0.005775], [0.001142, 3.804943, 3.808215], [0.001142, 5.702053, 5.705325], [1.902276, 3.803943, 5.705325], [1.902276, 5.702053, 3.807215], [0.001142, 3.804943, 7.602435], [0.001142, 5.702053, 9.50465], [1.903898, 3.806745, 9.502118], [1.902276, 5.702053, 7.603435], [0.001142, 7.606805, 0.005775], [0.001142, 9.469927, 1.937452], [1.903898, 7.597361, 1.908532], [1.932818, 9.469927, 0.005775], [0.001142, 7.599163, 3.808215], [0.001142, 9.501378, 5.705325], [1.902276, 7.600163, 5.705325], [1.903898, 9.498846, 3.810017], [0.001142, 7.599163, 7.602435], [0.001142, 9.469927, 9.473199], [1.903898, 7.597361, 9.502118], [1.903898, 9.498846, 7.600633], [3.795939, 0.002503, 0.005775], [3.805383, 1.90526, 1.908532], [5.700692, 0.002503, 1.906001], [5.700692, 1.902729, 0.005775], [3.803582, 0.002503, 3.808215], [3.802582, 1.903638, 5.705325], [5.700692, 0.002503, 5.705325], [5.700692, 1.903638, 3.807215], [3.803582, 0.002503, 7.602435], [3.805383, 1.90526, 9.502118], [5.700692, 0.002503, 9.50465], [5.700692, 1.903638, 7.603435], [3.803582, 3.804943, 0.005775], [3.802582, 5.702053, 1.90691], [5.700692, 3.803943, 1.90691], [5.700692, 5.702053, 0.005775], [3.802289, 3.803651, 3.806923], [3.801636, 5.702053, 5.705325], [5.700692, 3.802997, 5.705325], [5.700692, 5.702053, 3.806269], [3.802289, 3.803651, 7.603728], [3.802582, 5.702053, 9.503741], [5.700692, 3.803943, 9.503741], [5.700692, 5.702053, 7.604381], [3.803582, 7.599163, 0.005775], [3.805383, 9.498846, 1.908532], [5.700692, 7.600163, 1.90691], [5.700692, 9.501378, 0.005775], [3.802289, 7.600456, 3.806923], [3.802582, 9.500469, 5.705325], [5.700692, 7.601109, 5.705325], [5.700692, 9.500469, 3.807215], [3.802289, 7.600456, 7.603728], [3.805383, 9.498846, 9.502118], [5.700692, 7.600163, 9.503741], [5.700692, 9.500469, 7.603435], [7.605444, 0.002503, 0.005775], [7.596, 1.90526, 1.908532], [9.468565, 0.002503, 1.937452], [9.468565, 1.93418, 0.005775], [7.597801, 0.002503, 3.808215], [7.598802, 1.903638, 5.705325], [9.500016, 0.002503, 5.705325], [9.497485, 1.90526, 3.810017], [7.597801, 0.002503, 7.602435], [7.596, 1.90526, 9.502118], [9.468565, 0.002503, 9.473199], [9.497485, 1.90526, 7.600633], [7.597801, 3.804943, 0.005775], [7.598802, 5.702053, 1.90691], [9.497485, 3.806745, 1.908532], [9.500016, 5.702053, 0.005775], [7.599094, 3.803651, 3.806923], [7.599748, 5.702053, 5.705325], [9.499107, 3.803943, 5.705325], [9.499107, 5.702053, 3.807215], [7.599094, 3.803651, 7.603728], [7.598802, 5.702053, 9.503741], [9.497485, 3.806745, 9.502118], [9.499107, 5.702053, 7.603435], [7.597801, 7.599163, 0.005775], [7.596, 9.498846, 1.908532], [9.497485, 7.597361, 1.908532], [9.468565, 9.469927, 0.005775], [7.599094, 7.600456, 3.806923], [7.598802, 9.500469, 5.705325], [9.499107, 7.600163, 5.705325], [9.497485, 9.498846, 3.810017], [7.599094, 7.600456, 7.603728], [7.596, 9.498846, 9.502118], [9.497485, 7.597361, 9.502118], [9.497485, 9.498846, 7.600633]]}, "relaxed_by_dft_angstrom": {"symbols": ["Au", "Rh", "Rh", "Rh", "Rh", "Rh", "Rh", "Rh", "Rh", "Rh", "Rh", "Rh", "Rh", "Rh", "Rh", "Rh", "Rh", "Rh", "Rh", "Rh", "Rh", "Rh", "Rh", "Rh", "Rh", "Rh", "Rh", "Rh", "Rh", "Rh", "Rh", "Rh", "Rh", "Rh", "Rh", "Rh", "Rh", "Rh", "Rh", "Rh", "Rh", "Rh", "Rh", "Rh", "Rh", "Rh", "Rh", "Rh", "Rh", "Rh", "Rh", "Rh", "Rh", "Rh", "Rh", "Rh", "Rh", "Rh", "Rh", "Rh", "Rh", "Rh", "Rh", "Rh", "Rh", "Rh", "Rh", "Rh", "Rh", "Rh", "Rh", "Rh", "Rh", "Rh", "Rh", "Rh", "Rh", "Rh", "Rh", "Rh", "Rh", "Rh", "Rh", "Rh", "Rh", "Rh", "Rh", "Rh", "Rh", "Rh", "Rh", "Rh", "Rh", "Rh", "Rh", "Rh", "Rh", "Rh", "Rh", "Rh", "Rh", "Rh", "Rh", "Rh", "Rh", "Rh", "Rh", "Rh"], "cell": [[11.3991, 0.0, 0.0], [0.0, 11.3991, 0.0], [0.0, 0.0, 11.3991]], "positions": [[0.001142, 0.002503, 0.005775], [0.001142, 1.93418, 1.937452], [1.932818, 0.002503, 1.937452], [1.932818, 1.93418, 0.005775], [0.001142, 0.002503, 3.800573], [0.001142, 1.902729, 5.705325], [1.901367, 0.002503, 5.705325], [1.903899, 1.90526, 3.810017], [0.001142, 0.002503, 7.610077], [0.001142, 1.93418, 9.473199], [1.932818, 0.002503, 9.473199], [1.903899, 1.90526, 7.600633], [0.001142, 3.797301, 0.005775], [0.001142, 5.702053, 1.906001], [1.903899, 3.806745, 1.908532], [1.901367, 5.702053, 0.005775], [0.001142, 3.804943, 3.808215], [0.001142, 5.702053, 5.705325], [1.902276, 3.803943, 5.705325], [1.902276, 5.702053, 3.807215], [0.001142, 3.804943, 7.602435], [0.001142, 5.702053, 9.50465], [1.903899, 3.806745, 9.502118], [1.902276, 5.702053, 7.603435], [0.001142, 7.606805, 0.005775], [0.001142, 9.469927, 1.937452], [1.903899, 7.597361, 1.908532], [1.932818, 9.469927, 0.005775], [0.001142, 7.599163, 3.808215], [0.001142, 9.501378, 5.705325], [1.902276, 7.600163, 5.705325], [1.903899, 9.498846, 3.810017], [0.001142, 7.599163, 7.602435], [0.001142, 9.469927, 9.473199], [1.903899, 7.597361, 9.502118], [1.903899, 9.498846, 7.600633], [3.79594, 0.002503, 0.005775], [3.805384, 1.90526, 1.908532], [5.700692, 0.002503, 1.906001], [5.700692, 1.902729, 0.005775], [3.803582, 0.002503, 3.808215], [3.802582, 1.903638, 5.705325], [5.700692, 0.002503, 5.705325], [5.700692, 1.903638, 3.807215], [3.803582, 0.002503, 7.602435], [3.805384, 1.90526, 9.502118], [5.700692, 0.002503, 9.50465], [5.700692, 1.903638, 7.603435], [3.803582, 3.804943, 0.005775], [3.802582, 5.702053, 1.90691], [5.700692, 3.803943, 1.90691], [5.700692, 5.702053, 0.005775], [3.802289, 3.803651, 3.806923], [3.801636, 5.702053, 5.705325], [5.700692, 3.802997, 5.705325], [5.700692, 5.702053, 3.806269], [3.802289, 3.803651, 7.603728], [3.802582, 5.702053, 9.503741], [5.700692, 3.803943, 9.503741], [5.700692, 5.702053, 7.604381], [3.803582, 7.599163, 0.005775], [3.805384, 9.498846, 1.908532], [5.700692, 7.600163, 1.90691], [5.700692, 9.501378, 0.005775], [3.802289, 7.600456, 3.806923], [3.802582, 9.500469, 5.705325], [5.700692, 7.601109, 5.705325], [5.700692, 9.500469, 3.807215], [3.802289, 7.600456, 7.603728], [3.805384, 9.498846, 9.502118], [5.700692, 7.600163, 9.503741], [5.700692, 9.500469, 7.603435], [7.605444, 0.002503, 0.005775], [7.596, 1.90526, 1.908532], [9.468565, 0.002503, 1.937452], [9.468565, 1.93418, 0.005775], [7.597802, 0.002503, 3.808215], [7.598802, 1.903638, 5.705325], [9.500016, 0.002503, 5.705325], [9.497485, 1.90526, 3.810017], [7.597802, 0.002503, 7.602435], [7.596, 1.90526, 9.502118], [9.468565, 0.002503, 9.473199], [9.497485, 1.90526, 7.600633], [7.597802, 3.804943, 0.005775], [7.598802, 5.702053, 1.90691], [9.497485, 3.806745, 1.908532], [9.500016, 5.702053, 0.005775], [7.599094, 3.803651, 3.806923], [7.599748, 5.702053, 5.705325], [9.499107, 3.803943, 5.705325], [9.499107, 5.702053, 3.807215], [7.599094, 3.803651, 7.603728], [7.598802, 5.702053, 9.503741], [9.497485, 3.806745, 9.502118], [9.499107, 5.702053, 7.603435], [7.597802, 7.599163, 0.005775], [7.596, 9.498846, 1.908532], [9.497485, 7.597361, 1.908532], [9.468565, 9.469927, 0.005775], [7.599094, 7.600456, 3.806923], [7.598802, 9.500469, 5.705325], [9.499107, 7.600163, 5.705325], [9.497485, 9.498846, 3.810017], [7.599094, 7.600456, 7.603728], [7.596, 9.498846, 9.502118], [9.497485, 7.597361, 9.502118], [9.497485, 9.498846, 7.600633]]}}, {"cell": "clean Σ5(210) tilt boundary", "k_mesh": [4, 4, 2], "energy_eV": -564531.9694971903, "stress_GPa": [[2.7026, -0.0021, 0.0071], [-0.0021, 3.1722, 0.1587], [0.0071, 0.1587, -0.5658]], "total_site_moment_bohr_magnetons": 0.0, "start_made_by": "relaxation in the learned potential PET-OMat", "start_angstrom": {"symbols": ["Rh", "Rh", "Rh", "Rh", "Rh", "Rh", "Rh", "Rh", "Rh", "Rh", "Rh", "Rh", "Rh", "Rh", "Rh", "Rh", "Rh", "Rh", "Rh", "Rh", "Rh", "Rh", "Rh", "Rh", "Rh", "Rh", "Rh", "Rh", "Rh", "Rh", "Rh", "Rh", "Rh", "Rh", "Rh", "Rh", "Rh", "Rh", "Rh", "Rh", "Rh", "Rh", "Rh", "Rh", "Rh", "Rh", "Rh", "Rh", "Rh", "Rh", "Rh", "Rh", "Rh", "Rh", "Rh", "Rh", "Rh", "Rh", "Rh", "Rh", "Rh", "Rh", "Rh", "Rh", "Rh", "Rh", "Rh", "Rh", "Rh", "Rh", "Rh", "Rh", "Rh", "Rh", "Rh", "Rh", "Rh", "Rh", "Rh", "Rh", "Rh", "Rh", "Rh", "Rh", "Rh", "Rh", "Rh", "Rh"], "cell": [[7.5994, 0.0, 0.0], [0.0, 8.496387, -0.0], [1.89985, 0.849639, 19.427952]], "positions": [[7.596911, 0.836506, 15.005157], [1.896369, 2.531126, 16.192965], [7.596736, 4.255372, 16.850908], [7.596202, 1.684321, 17.705224], [1.896916, 3.423591, 18.623136], [9.496201, 0.852896, 19.439225], [1.896686, 1.680757, 0.827361], [3.796801, 3.420027, 1.745274], [3.796267, 0.848975, 2.59959], [1.897233, 2.573221, 3.257532], [1.896242, 8.516035, 4.44534], [1.897138, 2.530826, 13.818688], [3.796963, 4.25387, 13.189652], [7.596602, 1.695828, 12.287103], [1.897002, 3.428411, 11.379844], [1.896753, 0.853775, 10.612865], [7.596351, 2.552174, 9.725249], [1.896849, 4.250572, 8.837632], [1.896601, 1.675936, 8.070653], [3.7964, 3.408519, 7.163394], [7.59604, 0.850477, 6.260846], [1.896464, 2.573521, 5.631809], [1.897361, 5.0847, 15.005157], [3.796219, 6.77932, 16.192965], [1.897186, 8.503566, 16.850908], [1.896652, 5.932514, 17.705224], [3.796766, 7.671784, 18.623136], [3.796651, 5.10109, 19.439225], [3.796536, 5.928951, 0.827361], [5.696651, 7.668221, 1.745274], [5.696117, 5.097169, 2.59959], [3.797083, 6.821415, 3.257532], [3.796092, 4.267841, 4.44534], [3.796988, 6.77902, 13.818688], [5.696813, 8.502064, 13.189652], [1.897052, 5.944022, 12.287103], [3.796852, 7.676605, 11.379844], [3.796603, 5.101969, 10.612865], [1.896801, 6.800368, 9.725249], [3.796699, 8.498766, 8.837632], [3.796451, 5.92413, 8.070653], [5.69625, 7.656713, 7.163394], [1.89649, 5.098671, 6.260846], [3.796314, 6.821715, 5.631809], [3.797211, 0.836506, 15.005157], [5.696069, 2.531126, 16.192965], [3.797036, 4.255372, 16.850908], [3.796502, 1.684321, 17.705224], [5.696616, 3.423591, 18.623136], [5.696501, 0.852896, 19.439225], [5.696386, 1.680757, 0.827361], [7.596501, 3.420027, 1.745274], [7.595967, 0.848975, 2.59959], [5.696933, 2.573221, 3.257532], [5.695942, 8.516035, 4.44534], [5.696838, 2.530826, 13.818688], [7.596663, 4.25387, 13.189652], [3.796902, 1.695828, 12.287103], [5.696702, 3.428411, 11.379844], [5.696453, 0.853775, 10.612865], [3.796651, 2.552174, 9.725249], [5.696549, 4.250572, 8.837632], [5.696301, 1.675936, 8.070653], [7.5961, 3.408519, 7.163394], [3.79634, 0.850477, 6.260846], [5.696164, 2.573521, 5.631809], [5.697061, 5.0847, 15.005157], [7.595919, 6.77932, 16.192965], [5.696886, 8.503566, 16.850908], [5.696352, 5.932514, 17.705224], [7.596466, 7.671784, 18.623136], [7.596351, 5.10109, 19.439225], [7.596236, 5.928951, 0.827361], [1.896951, 7.668221, 1.745274], [1.896417, 5.097169, 2.59959], [7.596783, 6.821415, 3.257532], [7.595792, 4.267841, 4.44534], [7.596688, 6.77902, 13.818688], [1.897113, 8.502064, 13.189652], [5.696752, 5.944022, 12.287103], [7.596552, 7.676605, 11.379844], [7.596303, 5.101969, 10.612865], [5.696501, 6.800368, 9.725249], [7.596399, 8.498766, 8.837632], [7.596151, 5.92413, 8.070653], [1.89655, 7.656713, 7.163394], [5.69619, 5.098671, 6.260846], [7.596014, 6.821715, 5.631809]]}, "relaxed_by_dft_angstrom": {"symbols": ["Rh", "Rh", "Rh", "Rh", "Rh", "Rh", "Rh", "Rh", "Rh", "Rh", "Rh", "Rh", "Rh", "Rh", "Rh", "Rh", "Rh", "Rh", "Rh", "Rh", "Rh", "Rh", "Rh", "Rh", "Rh", "Rh", "Rh", "Rh", "Rh", "Rh", "Rh", "Rh", "Rh", "Rh", "Rh", "Rh", "Rh", "Rh", "Rh", "Rh", "Rh", "Rh", "Rh", "Rh", "Rh", "Rh", "Rh", "Rh", "Rh", "Rh", "Rh", "Rh", "Rh", "Rh", "Rh", "Rh", "Rh", "Rh", "Rh", "Rh", "Rh", "Rh", "Rh", "Rh", "Rh", "Rh", "Rh", "Rh", "Rh", "Rh", "Rh", "Rh", "Rh", "Rh", "Rh", "Rh", "Rh", "Rh", "Rh", "Rh", "Rh", "Rh", "Rh", "Rh", "Rh", "Rh", "Rh", "Rh"], "cell": [[7.5994, 0.0, 0.0], [0.0, 8.496387, 0.0], [1.89985, 0.849639, 19.427952]], "positions": [[7.595962, 0.841296, 15.005958], [1.896758, 2.525566, 16.189626], [7.596158, 4.248913, 16.848943], [7.596286, 1.689015, 17.716174], [1.896842, 3.413995, 18.619415], [9.496201, 0.852897, 19.439225], [1.896761, 1.690352, 0.831082], [3.796716, 3.415333, 1.734323], [3.796845, 0.855435, 2.601555], [1.896845, 2.578782, 3.260871], [1.89719, 8.511245, 4.444539], [1.896626, 2.529513, 13.820144], [3.796508, 4.249525, 13.188499], [7.596105, 1.703137, 12.272318], [1.896562, 3.425291, 11.381947], [1.896592, 0.853884, 10.609467], [7.596351, 2.552174, 9.725249], [1.89701, 4.250464, 8.84103], [1.89704, 1.679057, 8.068551], [3.796898, 3.40121, 7.178179], [7.596494, 0.854823, 6.261998], [1.896976, 2.574835, 5.630353], [1.896412, 5.08949, 15.005958], [3.796608, 6.773759, 16.189626], [1.896608, 8.497106, 16.848943], [1.896736, 5.937208, 17.716174], [3.796692, 7.662189, 18.619415], [3.796651, 5.10109, 19.439225], [3.796611, 5.938546, 0.831082], [5.696566, 7.663527, 1.734323], [5.696695, 5.103628, 2.601555], [3.796695, 6.826975, 3.260871], [3.79704, 4.263051, 4.444539], [3.796476, 6.777706, 13.820144], [5.696358, 8.497718, 13.188499], [1.896555, 5.951331, 12.272318], [3.796412, 7.673484, 11.381947], [3.796442, 5.102077, 10.609467], [1.896801, 6.800367, 9.725249], [3.79686, 8.498657, 8.84103], [3.79689, 5.92725, 8.068551], [5.696748, 7.649404, 7.178179], [1.896944, 5.103017, 6.261998], [3.796826, 6.823028, 5.630353], [3.796262, 0.841296, 15.005958], [5.696458, 2.525566, 16.189626], [3.796458, 4.248913, 16.848943], [3.796586, 1.689015, 17.716174], [5.696542, 3.413995, 18.619415], [5.696501, 0.852897, 19.439225], [5.696461, 1.690352, 0.831082], [7.596416, 3.415333, 1.734323], [7.596545, 0.855435, 2.601555], [5.696545, 2.578782, 3.260871], [5.69689, 8.511245, 4.444539], [5.696326, 2.529513, 13.820144], [7.596208, 4.249525, 13.188499], [3.796405, 1.703137, 12.272318], [5.696262, 3.425291, 11.381947], [5.696292, 0.853884, 10.609467], [3.796651, 2.552174, 9.725249], [5.69671, 4.250464, 8.84103], [5.69674, 1.679057, 8.068551], [7.596598, 3.40121, 7.178179], [3.796794, 0.854823, 6.261998], [5.696676, 2.574835, 5.630353], [5.696112, 5.08949, 15.005958], [7.596308, 6.773759, 16.189626], [5.696308, 8.497106, 16.848943], [5.696436, 5.937208, 17.716174], [7.596392, 7.662189, 18.619415], [7.596351, 5.10109, 19.439225], [7.596311, 5.938546, 0.831082], [1.896866, 7.663527, 1.734323], [1.896995, 5.103628, 2.601555], [7.596395, 6.826975, 3.260871], [7.59674, 4.263051, 4.444539], [7.596176, 6.777706, 13.820144], [1.896658, 8.497718, 13.188499], [5.696255, 5.951331, 12.272318], [7.596112, 7.673484, 11.381947], [7.596142, 5.102077, 10.609467], [5.696501, 6.800367, 9.725249], [7.59656, 8.498657, 8.84103], [7.59659, 5.92725, 8.068551], [1.897048, 7.649404, 7.178179], [5.696644, 5.103017, 6.261998], [7.596526, 6.823028, 5.630353]]}}, {"cell": "Σ5(210) tilt boundary with one Au", "site": "in place of one Rh, 0.0 Å from site 2, 12 neighbours at 2.81–2.89 Å and the next at 3.80", "energy_from_the_grain_eV": -0.773, "k_mesh": [4, 4, 2], "energy_eV": -571280.2287871737, "stress_GPa": [[2.024, -0.0013, 0.0077], [-0.0013, 2.4463, 0.1377], [0.0077, 0.1377, -1.3706]], "total_site_moment_bohr_magnetons": 0.0, "start_made_by": "relaxation in the learned potential PET-OMat", "start_angstrom": {"symbols": ["Rh", "Rh", "Rh", "Rh", "Rh", "Rh", "Rh", "Rh", "Rh", "Rh", "Rh", "Rh", "Rh", "Rh", "Rh", "Rh", "Rh", "Rh", "Rh", "Rh", "Rh", "Rh", "Au", "Rh", "Rh", "Rh", "Rh", "Rh", "Rh", "Rh", "Rh", "Rh", "Rh", "Rh", "Rh", "Rh", "Rh", "Rh", "Rh", "Rh", "Rh", "Rh", "Rh", "Rh", "Rh", "Rh", "Rh", "Rh", "Rh", "Rh", "Rh", "Rh", "Rh", "Rh", "Rh", "Rh", "Rh", "Rh", "Rh", "Rh", "Rh", "Rh", "Rh", "Rh", "Rh", "Rh", "Rh", "Rh", "Rh", "Rh", "Rh", "Rh", "Rh", "Rh", "Rh", "Rh", "Rh", "Rh", "Rh", "Rh", "Rh", "Rh", "Rh", "Rh", "Rh", "Rh", "Rh", "Rh"], "cell": [[7.5994, 0.0, 0.0], [0.0, 8.496387, 0.0], [1.89985, 0.849639, 19.427952]], "positions": [[7.58761, 0.847035, 15.010664], [1.8983, 2.500247, 16.199607], [7.577872, 4.246299, 16.909314], [7.593564, 1.691312, 17.727737], [1.898266, 3.425748, 18.62285], [9.497931, 0.865055, 19.452674], [1.899683, 1.702611, 0.840074], [3.798388, 3.427588, 1.751344], [3.798491, 0.868094, 2.617541], [1.896756, 2.589756, 3.267748], [1.896365, 8.516058, 4.449862], [1.895106, 2.491276, 13.818787], [3.817694, 4.233056, 13.140293], [7.590917, 1.690992, 12.27259], [1.895237, 3.424496, 11.391597], [1.895149, 0.852196, 10.60855], [7.593651, 2.549887, 9.727697], [1.895739, 4.245514, 8.843917], [1.895589, 1.67596, 8.068707], [3.795214, 3.397997, 7.180922], [7.595041, 0.853291, 6.26522], [1.895432, 2.571626, 5.634664], [1.896013, 5.086228, 15.012165], [3.827298, 6.798168, 16.195946], [1.898206, 8.494069, 16.868309], [1.89816, 5.972401, 17.752347], [3.799339, 7.671714, 18.639201], [3.796238, 5.114086, 19.462102], [3.798119, 5.949876, 0.848184], [5.698051, 7.677706, 1.748812], [5.698611, 5.115409, 2.619677], [3.798259, 6.840817, 3.269336], [3.796358, 4.265951, 4.452525], [3.823852, 6.785013, 13.821588], [5.695373, 8.495889, 13.175555], [1.895684, 5.973691, 12.247383], [3.795703, 7.670182, 11.374085], [3.79279, 5.100507, 10.599656], [1.895245, 6.801816, 9.717241], [3.795907, 8.49824, 8.839302], [3.795243, 5.924233, 8.066088], [5.69608, 7.647217, 7.178248], [1.895873, 5.101078, 6.265958], [3.794705, 6.820342, 5.633766], [3.803801, 0.846704, 15.010313], [5.697789, 2.533698, 16.19492], [3.817103, 4.246207, 16.908802], [3.802794, 1.691334, 17.728043], [5.698213, 3.42156, 18.636109], [5.698119, 0.864263, 19.461391], [5.69659, 1.70255, 0.839846], [7.598073, 3.423933, 1.744695], [7.598069, 0.867943, 2.615262], [5.699838, 2.589311, 3.267605], [5.696685, 8.51644, 4.449956], [5.694871, 2.519144, 13.824225], [7.5723, 4.232933, 13.140773], [3.799703, 1.690832, 12.272645], [5.694953, 3.41929, 11.378388], [5.694918, 0.850212, 10.5996], [3.796093, 2.54989, 9.727731], [5.695204, 4.2481, 8.839361], [5.695341, 1.676725, 8.066822], [7.596422, 3.398205, 7.181181], [3.795965, 0.853797, 6.265208], [5.695414, 2.573297, 5.634124], [5.695481, 5.092613, 15.010728], [7.56866, 6.79889, 16.195643], [5.697862, 8.508163, 16.874962], [5.698188, 5.947368, 17.743606], [7.59675, 7.671832, 18.639138], [7.600116, 5.114089, 19.462157], [7.597761, 5.952755, 0.851607], [1.898697, 7.67768, 1.748485], [1.898274, 5.11545, 2.619412], [7.598193, 6.843458, 3.267995], [7.596345, 4.265272, 4.453189], [7.566164, 6.784427, 13.821522], [1.895297, 8.481502, 13.185084], [5.69523, 5.948947, 12.254802], [7.594074, 7.670033, 11.374254], [7.597146, 5.100424, 10.599853], [5.694789, 6.798448, 9.719931], [7.594723, 8.498202, 8.839394], [7.595336, 5.924019, 8.066901], [1.895798, 7.646344, 7.181739], [5.695329, 5.101997, 6.266506], [7.595828, 6.81845, 5.63327]]}, "relaxed_by_dft_angstrom": {"symbols": ["Rh", "Rh", "Rh", "Rh", "Rh", "Rh", "Rh", "Rh", "Rh", "Rh", "Rh", "Rh", "Rh", "Rh", "Rh", "Rh", "Rh", "Rh", "Rh", "Rh", "Rh", "Rh", "Au", "Rh", "Rh", "Rh", "Rh", "Rh", "Rh", "Rh", "Rh", "Rh", "Rh", "Rh", "Rh", "Rh", "Rh", "Rh", "Rh", "Rh", "Rh", "Rh", "Rh", "Rh", "Rh", "Rh", "Rh", "Rh", "Rh", "Rh", "Rh", "Rh", "Rh", "Rh", "Rh", "Rh", "Rh", "Rh", "Rh", "Rh", "Rh", "Rh", "Rh", "Rh", "Rh", "Rh", "Rh", "Rh", "Rh", "Rh", "Rh", "Rh", "Rh", "Rh", "Rh", "Rh", "Rh", "Rh", "Rh", "Rh", "Rh", "Rh", "Rh", "Rh", "Rh", "Rh", "Rh", "Rh"], "cell": [[7.5994, 0.0, 0.0], [0.0, 8.496387, 0.0], [1.89985, 0.849639, 19.427952]], "positions": [[7.590075, 0.850995, 15.00978], [1.897667, 2.502643, 16.20124], [7.573087, 4.248337, 16.910794], [7.59296, 1.691412, 17.726784], [1.897677, 3.42771, 18.624601], [9.496811, 0.864498, 19.453339], [1.898326, 1.700931, 0.839644], [3.797782, 3.427916, 1.750932], [3.797777, 0.866699, 2.617788], [1.896845, 2.588458, 3.267654], [1.895669, 8.517766, 4.448159], [1.896001, 2.490773, 13.818238], [3.821834, 4.2352, 13.139154], [7.591271, 1.690328, 12.274123], [1.895944, 3.42544, 11.389363], [1.895842, 0.851446, 10.608941], [7.595147, 2.549527, 9.728025], [1.896337, 4.246089, 8.842628], [1.896372, 1.674986, 8.068523], [3.794915, 3.399256, 7.179993], [7.596079, 0.853223, 6.263153], [1.895655, 2.572695, 5.634366], [1.896784, 5.076009, 15.010573], [3.826205, 6.800778, 16.196491], [1.897391, 8.49645, 16.864815], [1.89753, 5.968697, 17.742168], [3.797636, 7.673418, 18.639764], [3.794653, 5.113513, 19.462184], [3.797471, 5.948369, 0.847298], [5.697017, 7.678108, 1.750494], [5.697457, 5.114724, 2.620514], [3.797143, 6.839113, 3.270451], [3.796259, 4.266519, 4.45262], [3.825579, 6.790301, 13.824628], [5.695899, 8.495158, 13.177556], [1.8959, 5.96782, 12.260871], [3.796273, 7.669969, 11.373425], [3.79308, 5.1004, 10.601017], [1.896133, 6.799904, 9.718949], [3.796273, 8.498088, 8.837345], [3.796567, 5.924595, 8.066527], [5.696405, 7.648665, 7.176974], [1.896946, 5.100751, 6.26352], [3.795513, 6.821665, 5.634376], [3.802492, 0.85033, 15.009375], [5.697322, 2.53162, 16.195782], [3.820744, 4.248366, 16.910737], [3.8014, 1.691173, 17.726819], [5.697122, 3.423679, 18.634791], [5.697386, 0.862357, 19.460633], [5.696247, 1.700805, 0.839246], [7.596747, 3.424414, 1.746348], [7.596983, 0.866063, 2.61755], [5.69845, 2.587381, 3.268293], [5.698096, 8.516497, 4.451342], [5.695395, 2.519899, 13.825013], [7.569922, 4.235129, 13.139446], [3.800053, 1.690215, 12.274133], [5.695536, 3.419515, 11.378711], [5.695702, 0.848835, 10.59954], [3.79643, 2.549232, 9.728051], [5.695632, 4.249028, 8.837457], [5.695919, 1.676234, 8.066643], [7.596946, 3.399659, 7.180277], [3.795904, 0.85404, 6.262156], [5.696189, 2.574253, 5.634642], [5.696177, 5.085917, 15.010016], [7.568412, 6.801115, 16.196559], [5.696932, 8.506585, 16.871132], [5.697167, 5.948556, 17.741733], [7.596806, 7.673381, 18.639806], [7.59986, 5.113807, 19.462361], [7.596963, 5.950539, 0.849624], [1.897989, 7.678239, 1.749812], [1.897498, 5.114589, 2.618487], [7.597901, 6.841889, 3.269081], [7.597166, 4.266834, 4.453486], [7.565447, 6.79007, 13.824846], [1.896059, 8.482833, 13.185478], [5.695621, 5.948505, 12.260067], [7.59507, 7.670199, 11.373606], [7.597955, 5.100551, 10.600853], [5.695689, 6.796521, 9.721034], [7.595659, 8.498135, 8.837864], [7.595319, 5.923935, 8.067732], [1.895771, 7.647738, 7.179623], [5.695251, 5.101157, 6.262686], [7.595885, 6.818294, 5.634357]]}}, {"cell": "Σ5(210) tilt boundary with one Au", "site": "in place of one Rh, 0.1 Å from site 3, 11 neighbours at 2.68–2.88 Å and the next at 3.54", "energy_from_the_grain_eV": -0.411, "k_mesh": [4, 4, 2], "energy_eV": -571279.869657463, "stress_GPa": [[2.0237, -0.0007, 0.0042], [-0.0007, 2.3884, 0.0269], [0.0042, 0.0269, -1.2129]], "total_site_moment_bohr_magnetons": 0.0, "start_made_by": "relaxation in the learned potential PET-OMat", "start_angstrom": {"symbols": ["Rh", "Rh", "Rh", "Rh", "Rh", "Rh", "Rh", "Rh", "Rh", "Rh", "Rh", "Rh", "Rh", "Rh", "Rh", "Rh", "Rh", "Rh", "Rh", "Rh", "Rh", "Rh", "Rh", "Rh", "Rh", "Rh", "Rh", "Rh", "Rh", "Rh", "Rh", "Rh", "Rh", "Rh", "Rh", "Rh", "Rh", "Rh", "Rh", "Rh", "Rh", "Rh", "Rh", "Rh", "Rh", "Rh", "Rh", "Rh", "Rh", "Rh", "Rh", "Rh", "Rh", "Rh", "Rh", "Rh", "Au", "Rh", "Rh", "Rh", "Rh", "Rh", "Rh", "Rh", "Rh", "Rh", "Rh", "Rh", "Rh", "Rh", "Rh", "Rh", "Rh", "Rh", "Rh", "Rh", "Rh", "Rh", "Rh", "Rh", "Rh", "Rh", "Rh", "Rh", "Rh", "Rh", "Rh", "Rh"], "cell": [[7.5994, 0.0, 0.0], [0.0, 8.496387, 0.0], [1.89985, 0.849639, 19.427952]], "positions": [[7.596342, 0.84417, 14.99813], [1.893278, 2.592839, 16.186038], [7.595191, 4.285356, 16.879692], [7.595743, 1.73491, 17.720539], [1.895434, 3.451846, 18.63555], [9.495199, 0.894438, 19.440775], [1.896265, 1.729695, 0.840446], [3.79684, 3.454222, 1.747624], [3.796836, 0.89234, 2.608434], [1.895867, 2.619486, 3.263815], [1.895952, 8.51721, 4.440717], [1.958285, 2.440188, 13.822816], [3.797657, 4.221723, 13.194379], [7.597106, 1.646116, 12.272849], [1.901709, 3.385195, 11.379982], [1.895989, 0.813326, 10.601879], [7.596514, 2.522125, 9.729825], [1.898034, 4.22102, 8.841735], [1.901329, 1.653058, 8.072394], [3.797633, 3.376511, 7.17309], [7.596982, 0.832551, 6.261893], [1.896309, 2.543343, 5.630111], [1.962186, 5.153684, 15.080098], [3.795839, 6.822519, 16.204724], [1.896238, 8.543635, 16.851963], [1.896046, 5.979906, 17.74066], [3.796155, 7.706838, 18.630855], [3.796332, 5.142219, 19.459956], [3.795378, 5.980478, 0.844676], [5.696735, 7.700524, 1.736648], [5.696462, 5.141375, 2.612574], [3.796497, 6.874949, 3.263725], [3.796376, 4.267997, 4.441351], [3.797171, 6.738108, 13.814007], [5.682432, 8.458854, 13.176691], [1.895016, 5.938744, 12.260322], [3.796844, 7.629148, 11.377058], [3.797149, 5.067678, 10.613103], [1.895447, 6.767238, 9.716019], [3.797183, 8.467774, 8.836309], [3.797165, 5.897281, 8.069526], [5.695209, 7.625142, 7.173945], [1.898443, 5.078915, 6.25996], [3.797457, 6.789375, 5.628436], [3.796055, 0.821421, 14.998215], [5.696858, 2.592444, 16.185984], [3.795721, 4.284964, 16.89267], [3.795801, 1.731326, 17.722365], [5.696954, 3.451879, 18.635467], [5.696436, 0.894557, 19.440564], [5.696015, 1.72824, 0.842279], [7.595692, 3.454332, 1.74745], [7.595794, 0.891617, 2.608735], [5.695967, 2.619813, 3.264256], [5.696833, 8.516745, 4.441228], [5.636732, 2.439378, 13.822838], [7.595516, 4.204867, 13.361588], [3.797064, 1.664096, 12.238096], [5.690991, 3.384911, 11.379585], [5.697624, 0.813206, 10.601972], [3.796939, 2.52525, 9.719205], [5.696737, 4.221091, 8.841541], [5.693022, 1.653076, 8.072643], [7.59729, 3.373639, 7.180297], [3.796902, 0.831231, 6.261498], [5.698577, 2.542898, 5.630424], [5.628369, 5.152702, 15.081222], [7.595575, 6.79259, 16.202033], [5.695556, 8.543586, 16.851908], [5.696463, 5.98005, 17.74079], [7.595502, 7.705362, 18.624854], [7.595663, 5.143886, 19.455984], [7.596539, 5.979714, 0.843063], [1.896083, 7.702985, 1.7414], [1.896554, 5.141768, 2.614003], [7.595122, 6.872542, 3.264525], [7.595943, 4.267875, 4.443156], [7.597584, 6.843161, 13.839056], [1.911898, 8.459664, 13.176432], [5.699069, 5.938806, 12.260139], [7.596394, 7.633029, 11.36719], [7.596625, 5.071507, 10.588764], [5.698336, 6.767441, 9.715882], [7.596952, 8.470094, 8.828382], [7.596926, 5.899057, 8.058083], [1.899857, 7.62483, 7.174135], [5.695618, 5.078719, 6.259792], [7.597009, 6.793037, 5.631929]]}, "relaxed_by_dft_angstrom": {"symbols": ["Rh", "Rh", "Rh", "Rh", "Rh", "Rh", "Rh", "Rh", "Rh", "Rh", "Rh", "Rh", "Rh", "Rh", "Rh", "Rh", "Rh", "Rh", "Rh", "Rh", "Rh", "Rh", "Rh", "Rh", "Rh", "Rh", "Rh", "Rh", "Rh", "Rh", "Rh", "Rh", "Rh", "Rh", "Rh", "Rh", "Rh", "Rh", "Rh", "Rh", "Rh", "Rh", "Rh", "Rh", "Rh", "Rh", "Rh", "Rh", "Rh", "Rh", "Rh", "Rh", "Rh", "Rh", "Rh", "Rh", "Au", "Rh", "Rh", "Rh", "Rh", "Rh", "Rh", "Rh", "Rh", "Rh", "Rh", "Rh", "Rh", "Rh", "Rh", "Rh", "Rh", "Rh", "Rh", "Rh", "Rh", "Rh", "Rh", "Rh", "Rh", "Rh", "Rh", "Rh", "Rh", "Rh", "Rh", "Rh"], "cell": [[7.5994, 0.0, 0.0], [0.0, 8.496387, 0.0], [1.89985, 0.849639, 19.427952]], "positions": [[7.596284, 0.838924, 15.005786], [1.889143, 2.596237, 16.186389], [7.595873, 4.289565, 16.874813], [7.595933, 1.737775, 17.723122], [1.895195, 3.456168, 18.6347], [9.496005, 0.896893, 19.441404], [1.896329, 1.732588, 0.840803], [3.796295, 3.458568, 1.749446], [3.797522, 0.895051, 2.609122], [1.895283, 2.624089, 3.263899], [1.89582, 8.51871, 4.43931], [1.960113, 2.437013, 13.826453], [3.7966, 4.220737, 13.196345], [7.59631, 1.641325, 12.27851], [1.903429, 3.380457, 11.38014], [1.895496, 0.810072, 10.602165], [7.59649, 2.518905, 9.729414], [1.896195, 4.217139, 8.843052], [1.902068, 1.64862, 8.073228], [3.79698, 3.376827, 7.172546], [7.596906, 0.829814, 6.260022], [1.897389, 2.539311, 5.629535], [1.96368, 5.156899, 15.079615], [3.796055, 6.823361, 16.2059], [1.894676, 8.544716, 16.853162], [1.89724, 5.98209, 17.739021], [3.796776, 7.711942, 18.628352], [3.79692, 5.143337, 19.457956], [3.795317, 5.982851, 0.84478], [5.697312, 7.705199, 1.740034], [5.696038, 5.144624, 2.612533], [3.795768, 6.879223, 3.263319], [3.79683, 4.269844, 4.440572], [3.796618, 6.74324, 13.814836], [5.684402, 8.458445, 13.178866], [1.895593, 5.933733, 12.267119], [3.796581, 7.62724, 11.376877], [3.796582, 5.069282, 10.612119], [1.89566, 6.765315, 9.714349], [3.797117, 8.463319, 8.834508], [3.797076, 5.891896, 8.072514], [5.694432, 7.625231, 7.170609], [1.898267, 5.076211, 6.259358], [3.797588, 6.783768, 5.627381], [3.796258, 0.81357, 14.994122], [5.703551, 2.596019, 16.186474], [3.796449, 4.285373, 16.886514], [3.79641, 1.734644, 17.719315], [5.697505, 3.455847, 18.635076], [5.696063, 0.897136, 19.442311], [5.696342, 1.731062, 0.842356], [7.596092, 3.45947, 1.747577], [7.595326, 0.894331, 2.607868], [5.697387, 2.626417, 3.264202], [5.697759, 8.517134, 4.442598], [5.633148, 2.437342, 13.82664], [7.59643, 4.208047, 13.335047], [3.796598, 1.657707, 12.243764], [5.689833, 3.380593, 11.379954], [5.697832, 0.809975, 10.602509], [3.796802, 2.524242, 9.719051], [5.697662, 4.217106, 8.842919], [5.691904, 1.649102, 8.073402], [7.596715, 3.371461, 7.178852], [3.796539, 0.827158, 6.258017], [5.696864, 2.537685, 5.629208], [5.629026, 5.157014, 15.079461], [7.596026, 6.803262, 16.207116], [5.697786, 8.544465, 16.853629], [5.695333, 5.981818, 17.738357], [7.595769, 7.711084, 18.628471], [7.595476, 5.146473, 19.455224], [7.596906, 5.98154, 0.842243], [1.895535, 7.707637, 1.741938], [1.896964, 5.144356, 2.613044], [7.596649, 6.876426, 3.264596], [7.596649, 4.271391, 4.440631], [7.596165, 6.837377, 13.843069], [1.90891, 8.458246, 13.178659], [5.697518, 5.933852, 12.267135], [7.596352, 7.630507, 11.368242], [7.596455, 5.067367, 10.590988], [5.697906, 6.765124, 9.714631], [7.596522, 8.466449, 8.828543], [7.59661, 5.895677, 8.058456], [1.899357, 7.62498, 7.170204], [5.695641, 5.07541, 6.259301], [7.596203, 6.789007, 5.631241]]}}, {"cell": "Σ5(210) tilt boundary with one Au", "site": "in place of one Rh, 0.2 Å from site 3, 11 neighbours at 2.68–2.91 Å and the next at 3.53", "energy_from_the_grain_eV": -0.364, "k_mesh": [4, 4, 2], "energy_eV": -571279.8223327872, "stress_GPa": [[2.0504, -0.0019, 0.0036], [-0.0019, 2.3689, 0.2048], [0.0036, 0.2048, -1.2238]], "total_site_moment_bohr_magnetons": 0.0, "start_made_by": "relaxation in the learned potential PET-OMat", "start_angstrom": {"symbols": ["Rh", "Rh", "Rh", "Rh", "Rh", "Rh", "Rh", "Rh", "Rh", "Rh", "Rh", "Rh", "Rh", "Rh", "Rh", "Rh", "Rh", "Rh", "Rh", "Rh", "Rh", "Rh", "Rh", "Rh", "Rh", "Rh", "Rh", "Rh", "Rh", "Rh", "Rh", "Rh", "Rh", "Rh", "Rh", "Rh", "Rh", "Rh", "Rh", "Rh", "Rh", "Rh", "Rh", "Rh", "Rh", "Rh", "Rh", "Rh", "Rh", "Rh", "Rh", "Rh", "Au", "Rh", "Rh", "Rh", "Rh", "Rh", "Rh", "Rh", "Rh", "Rh", "Rh", "Rh", "Rh", "Rh", "Rh", "Rh", "Rh", "Rh", "Rh", "Rh", "Rh", "Rh", "Rh", "Rh", "Rh", "Rh", "Rh", "Rh", "Rh", "Rh", "Rh", "Rh", "Rh", "Rh", "Rh", "Rh"], "cell": [[7.5994, 0.0, 0.0], [0.0, 8.496387, 0.0], [1.89985, 0.849639, 19.427952]], "positions": [[7.594475, 0.849758, 14.997135], [1.896773, 2.581404, 16.188428], [7.590864, 4.289346, 16.85498], [7.598062, 1.73283, 17.716483], [1.89715, 3.460169, 18.62815], [9.496588, 0.89434, 19.410779], [1.901297, 1.744252, 0.828623], [3.797445, 3.472799, 1.701421], [3.797121, 0.899332, 2.599947], [1.95686, 2.684757, 3.264311], [1.960018, 8.457751, 4.520509], [1.896846, 2.49313, 13.821155], [3.796295, 4.221217, 13.196115], [7.596509, 1.672929, 12.278543], [1.895943, 3.392721, 11.390495], [1.895795, 0.819383, 10.620985], [7.595943, 2.520163, 9.73483], [1.89597, 4.214717, 8.845922], [1.8958, 1.647007, 8.083967], [3.796854, 3.367319, 7.184065], [7.596176, 0.826752, 6.292781], [1.895085, 2.515619, 5.626832], [1.895826, 5.097187, 15.001764], [3.798577, 6.822756, 16.182943], [1.896773, 8.539435, 16.826919], [1.897048, 5.978887, 17.701575], [3.794324, 7.712618, 18.611857], [3.796846, 5.155913, 19.42922], [3.79689, 5.999703, 0.825602], [5.700821, 7.694531, 1.725272], [5.682356, 5.159723, 2.585113], [3.796827, 6.884818, 3.254593], [3.796432, 4.293913, 4.432764], [3.797446, 6.739885, 13.81919], [5.696039, 8.469851, 13.195367], [1.896759, 5.918868, 12.279025], [3.795814, 7.639909, 11.392059], [3.796014, 5.066512, 10.616623], [1.896931, 6.764678, 9.735919], [3.796645, 8.463587, 8.862581], [3.796437, 5.889148, 8.080013], [5.696705, 7.615158, 7.199088], [1.897131, 5.066205, 6.266958], [3.796257, 6.780244, 5.644197], [3.796971, 0.849684, 14.997524], [5.696316, 2.571148, 16.183595], [3.802025, 4.289309, 16.854427], [3.795626, 1.732896, 17.716712], [5.696895, 3.458537, 18.614142], [5.696888, 0.902152, 19.43887], [5.6921, 1.744607, 0.828268], [7.59716, 3.488207, 1.735949], [7.596127, 0.919453, 2.791636], [5.636875, 2.68479, 3.264573], [5.633483, 8.456402, 4.519951], [5.696219, 2.494132, 13.81861], [7.596413, 4.22148, 13.1947], [3.796319, 1.673629, 12.27749], [5.696099, 3.392953, 11.389292], [5.696511, 0.819638, 10.620553], [3.796015, 2.519442, 9.733307], [5.697086, 4.214912, 8.84535], [5.697425, 1.647029, 8.084004], [7.59655, 3.363447, 7.181372], [3.79655, 0.829892, 6.305198], [5.697818, 2.515483, 5.626896], [5.695902, 5.097062, 15.00031], [7.594292, 6.822885, 16.182808], [5.69657, 8.540115, 16.849871], [5.696774, 5.983088, 17.711328], [7.599271, 7.712565, 18.611966], [7.597003, 5.155741, 19.429051], [7.596618, 5.992531, 0.817348], [1.892299, 7.694655, 1.725778], [1.91246, 5.159684, 2.585091], [7.59622, 6.775362, 3.279717], [7.596555, 4.271082, 4.439547], [7.595356, 6.739925, 13.818593], [1.896922, 8.469453, 13.196226], [5.696416, 5.918578, 12.277957], [7.595731, 7.639932, 11.391175], [7.596093, 5.067924, 10.612914], [5.695124, 6.764681, 9.735956], [7.596137, 8.461866, 8.859032], [7.596177, 5.889962, 8.074952], [1.89726, 7.615019, 7.199532], [5.695605, 5.06621, 6.26692], [7.596412, 6.808639, 5.64341]]}, "relaxed_by_dft_angstrom": {"symbols": ["Rh", "Rh", "Rh", "Rh", "Rh", "Rh", "Rh", "Rh", "Rh", "Rh", "Rh", "Rh", "Rh", "Rh", "Rh", "Rh", "Rh", "Rh", "Rh", "Rh", "Rh", "Rh", "Rh", "Rh", "Rh", "Rh", "Rh", "Rh", "Rh", "Rh", "Rh", "Rh", "Rh", "Rh", "Rh", "Rh", "Rh", "Rh", "Rh", "Rh", "Rh", "Rh", "Rh", "Rh", "Rh", "Rh", "Rh", "Rh", "Rh", "Rh", "Rh", "Rh", "Au", "Rh", "Rh", "Rh", "Rh", "Rh", "Rh", "Rh", "Rh", "Rh", "Rh", "Rh", "Rh", "Rh", "Rh", "Rh", "Rh", "Rh", "Rh", "Rh", "Rh", "Rh", "Rh", "Rh", "Rh", "Rh", "Rh", "Rh", "Rh", "Rh", "Rh", "Rh", "Rh", "Rh", "Rh", "Rh"], "cell": [[7.5994, 0.0, 0.0], [0.0, 8.496387, 0.0], [1.89985, 0.849639, 19.427952]], "positions": [[7.596163, 0.849297, 14.995026], [1.896677, 2.585536, 16.188451], [7.591033, 4.290513, 16.853383], [7.599356, 1.734176, 17.717141], [1.896796, 3.463494, 18.629769], [9.496264, 0.895668, 19.413342], [1.904496, 1.74638, 0.827685], [3.796721, 3.479134, 1.705613], [3.796905, 0.899245, 2.605723], [1.958812, 2.685811, 3.267661], [1.959892, 8.460568, 4.516292], [1.896459, 2.489015, 13.82117], [3.795849, 4.216971, 13.194459], [7.595588, 1.668652, 12.28169], [1.896433, 3.389847, 11.389589], [1.896402, 0.816276, 10.623758], [7.596295, 2.518404, 9.733939], [1.897049, 4.212933, 8.846654], [1.896138, 1.645167, 8.084564], [3.796676, 3.367589, 7.179368], [7.596378, 0.825627, 6.282693], [1.890206, 2.516264, 5.627003], [1.896059, 5.097521, 14.998917], [3.799085, 6.825623, 16.182181], [1.896455, 8.54219, 16.832123], [1.896717, 5.98089, 17.702946], [3.793991, 7.71479, 18.611086], [3.794708, 5.157573, 19.429077], [3.796451, 6.001092, 0.824405], [5.699326, 7.698607, 1.73095], [5.683422, 5.157699, 2.589477], [3.796862, 6.877564, 3.256379], [3.796702, 4.308495, 4.427429], [3.797861, 6.734762, 13.820092], [5.695797, 8.466486, 13.196863], [1.896582, 5.915157, 12.281482], [3.796447, 7.636346, 11.391716], [3.795905, 5.063638, 10.617473], [1.89718, 6.764086, 9.73531], [3.796846, 8.463923, 8.859972], [3.796931, 5.887767, 8.078554], [5.696695, 7.615752, 7.196198], [1.896378, 5.066847, 6.267975], [3.796709, 6.784293, 5.646218], [3.796224, 0.849842, 14.996306], [5.696373, 2.573643, 16.186338], [3.801635, 4.290488, 16.853525], [3.793315, 1.73436, 17.717139], [5.696533, 3.462945, 18.616136], [5.696314, 0.901059, 19.437048], [5.688782, 1.746444, 0.827494], [7.596339, 3.494437, 1.740418], [7.596562, 0.917934, 2.758671], [5.634527, 2.685428, 3.267768], [5.633961, 8.460569, 4.515972], [5.696367, 2.491082, 13.819977], [7.596757, 4.217059, 13.19524], [3.796896, 1.670013, 12.281085], [5.696332, 3.389658, 11.388465], [5.696397, 0.816458, 10.622352], [3.796506, 2.517799, 9.732813], [5.696389, 4.21282, 8.846456], [5.697416, 1.6451, 8.084072], [7.596406, 3.364247, 7.182042], [3.796823, 0.830363, 6.29819], [5.703451, 2.516366, 5.627014], [5.696613, 5.091391, 14.995796], [7.593806, 6.825152, 16.182068], [5.696434, 8.543756, 16.852781], [5.696394, 5.983741, 17.710084], [7.598932, 7.714806, 18.61107], [7.59811, 5.157686, 19.429099], [7.596456, 5.993675, 0.818367], [1.894002, 7.698626, 1.731484], [1.910004, 5.158019, 2.58975], [7.595778, 6.781932, 3.281766], [7.597005, 4.278378, 4.445983], [7.594445, 6.735845, 13.819029], [1.89708, 8.465641, 13.198088], [5.696065, 5.914997, 12.279485], [7.596022, 7.636757, 11.390688], [7.596515, 5.065074, 10.615456], [5.695941, 6.763695, 9.735491], [7.596525, 8.461472, 8.855974], [7.596259, 5.886813, 8.07784], [1.897032, 7.6161, 7.196251], [5.697169, 5.066877, 6.267552], [7.596845, 6.801195, 5.646581]]}}, {"cell": "clean Σ9(221) tilt boundary", "k_mesh": [4, 4, 2], "energy_eV": -615856.3910071611, "stress_GPa": [[0.2942, -0.0, -0.0], [-0.0, -0.4854, -0.0], [-0.0, -0.0, -0.7075]], "total_site_moment_bohr_magnetons": 0.0, "start_made_by": "relaxation in the learned potential PET-OMat", "start_angstrom": {"symbols": ["Rh", "Rh", "Rh", "Rh", "Rh", "Rh", "Rh", "Rh", "Rh", "Rh", "Rh", "Rh", "Rh", "Rh", "Rh", "Rh", "Rh", "Rh", "Rh", "Rh", "Rh", "Rh", "Rh", "Rh", "Rh", "Rh", "Rh", "Rh", "Rh", "Rh", "Rh", "Rh", "Rh", "Rh", "Rh", "Rh", "Rh", "Rh", "Rh", "Rh", "Rh", "Rh", "Rh", "Rh", "Rh", "Rh", "Rh", "Rh", "Rh", "Rh", "Rh", "Rh", "Rh", "Rh", "Rh", "Rh", "Rh", "Rh", "Rh", "Rh", "Rh", "Rh", "Rh", "Rh", "Rh", "Rh", "Rh", "Rh", "Rh", "Rh", "Rh", "Rh", "Rh", "Rh", "Rh", "Rh", "Rh", "Rh", "Rh", "Rh", "Rh", "Rh", "Rh", "Rh", "Rh", "Rh", "Rh", "Rh", "Rh", "Rh", "Rh", "Rh", "Rh", "Rh", "Rh", "Rh"], "cell": [[8.060381, -0.0, -0.0], [-0.0, 8.060381, -0.0], [0.0, 0.0, 20.782022]], "positions": [[3.3586, 7.579174, 16.051456], [4.701997, 1.852554, 16.621307], [3.3586, 4.03587, 17.299337], [4.701997, 6.291034, 17.965432], [3.3586, 0.482644, 18.555604], [4.701997, 2.700612, 19.188815], [3.3586, 4.92499, 19.835748], [4.701997, 7.198304, 20.455529], [0.671807, 1.362302, 0.320441], [2.015203, 3.58027, 0.953652], [0.671807, 5.832261, 1.543824], [2.015203, 0.027043, 2.209919], [0.671807, 2.21036, 2.887949], [2.015203, 4.54412, 3.4578], [0.671807, 6.694467, 4.010562], [2.015203, 2.664277, 5.107683], [2.015203, 5.428828, 15.498694], [3.3586, 1.398637, 14.401573], [2.015203, 3.548984, 13.848811], [3.3586, 5.882744, 13.27896], [2.015203, 8.066061, 12.600929], [3.3586, 2.260843, 11.934835], [2.015203, 4.512834, 11.344663], [3.3586, 6.730802, 10.711452], [2.015203, 0.8948, 10.064519], [3.3586, 3.168114, 9.444737], [2.015203, 5.392493, 8.797804], [3.3586, 7.61046, 8.164593], [2.015203, 1.80207, 7.574421], [3.3586, 4.057234, 6.908327], [2.015203, 6.240551, 6.230296], [3.3586, 0.51393, 5.660445], [6.045394, 7.579174, 16.051456], [7.388791, 1.852554, 16.621307], [6.045394, 4.03587, 17.299337], [7.388791, 6.291034, 17.965432], [6.045394, 0.482644, 18.555604], [7.388791, 2.700612, 19.188815], [6.045394, 4.92499, 19.835748], [7.388791, 7.198304, 20.455529], [3.3586, 1.362302, 0.320441], [4.701997, 3.58027, 0.953652], [3.3586, 5.832261, 1.543824], [4.701997, 0.027043, 2.209919], [3.3586, 2.21036, 2.887949], [4.701997, 4.54412, 3.4578], [3.3586, 6.694467, 4.010562], [4.701997, 2.664277, 5.107683], [4.701997, 5.428828, 15.498694], [6.045394, 1.398637, 14.401573], [4.701997, 3.548984, 13.848811], [6.045394, 5.882744, 13.27896], [4.701997, 8.066061, 12.600929], [6.045394, 2.260843, 11.934835], [4.701997, 4.512834, 11.344663], [6.045394, 6.730802, 10.711452], [4.701997, 0.8948, 10.064519], [6.045394, 3.168114, 9.444737], [4.701997, 5.392493, 8.797804], [6.045394, 7.61046, 8.164593], [4.701997, 1.80207, 7.574421], [6.045394, 4.057234, 6.908327], [4.701997, 6.240551, 6.230296], [6.045394, 0.51393, 5.660445], [0.671807, 7.579174, 16.051456], [2.015203, 1.852554, 16.621307], [0.671807, 4.03587, 17.299337], [2.015203, 6.291034, 17.965432], [0.671807, 0.482644, 18.555604], [2.015203, 2.700612, 19.188815], [0.671807, 4.92499, 19.835748], [2.015203, 7.198304, 20.455529], [6.045394, 1.362302, 0.320441], [7.388791, 3.58027, 0.953652], [6.045394, 5.832261, 1.543824], [7.388791, 0.027043, 2.209919], [6.045394, 2.21036, 2.887949], [7.388791, 4.54412, 3.4578], [6.045394, 6.694467, 4.010562], [7.388791, 2.664277, 5.107683], [7.388791, 5.428828, 15.498694], [0.671807, 1.398637, 14.401573], [7.388791, 3.548984, 13.848811], [0.671807, 5.882744, 13.27896], [7.388791, 8.066061, 12.600929], [0.671807, 2.260843, 11.934835], [7.388791, 4.512834, 11.344663], [0.671807, 6.730802, 10.711452], [7.388791, 0.8948, 10.064519], [0.671807, 3.168114, 9.444737], [7.388791, 5.392493, 8.797804], [0.671807, 7.61046, 8.164593], [7.388791, 1.80207, 7.574421], [0.671807, 4.057234, 6.908327], [7.388791, 6.240551, 6.230296], [0.671807, 0.51393, 5.660445]]}, "relaxed_by_dft_angstrom": {"symbols": ["Rh", "Rh", "Rh", "Rh", "Rh", "Rh", "Rh", "Rh", "Rh", "Rh", "Rh", "Rh", "Rh", "Rh", "Rh", "Rh", "Rh", "Rh", "Rh", "Rh", "Rh", "Rh", "Rh", "Rh", "Rh", "Rh", "Rh", "Rh", "Rh", "Rh", "Rh", "Rh", "Rh", "Rh", "Rh", "Rh", "Rh", "Rh", "Rh", "Rh", "Rh", "Rh", "Rh", "Rh", "Rh", "Rh", "Rh", "Rh", "Rh", "Rh", "Rh", "Rh", "Rh", "Rh", "Rh", "Rh", "Rh", "Rh", "Rh", "Rh", "Rh", "Rh", "Rh", "Rh", "Rh", "Rh", "Rh", "Rh", "Rh", "Rh", "Rh", "Rh", "Rh", "Rh", "Rh", "Rh", "Rh", "Rh", "Rh", "Rh", "Rh", "Rh", "Rh", "Rh", "Rh", "Rh", "Rh", "Rh", "Rh", "Rh", "Rh", "Rh", "Rh", "Rh", "Rh", "Rh"], "cell": [[8.060381, 0.0, 0.0], [0.0, 8.060381, 0.0], [0.0, 0.0, 20.782022]], "positions": [[3.3586, 7.581341, 16.048625], [4.701997, 1.863163, 16.630248], [3.3586, 4.046292, 17.308897], [4.701997, 6.29341, 17.966564], [3.3586, 0.483321, 18.555436], [4.701997, 2.701338, 19.191984], [3.3586, 4.923671, 19.841101], [4.701997, 7.199623, 20.450177], [0.671807, 1.361575, 0.317271], [2.015203, 3.579593, 0.95382], [0.671807, 5.829884, 1.542692], [2.015203, 0.016621, 2.200359], [0.671807, 2.199751, 2.879008], [2.015203, 4.541954, 3.460631], [0.671807, 6.699629, 4.013869], [2.015203, 2.669439, 5.104376], [2.015203, 5.423666, 15.495387], [3.3586, 1.393475, 14.40488], [2.015203, 3.551151, 13.851642], [3.3586, 5.893353, 13.270019], [2.015203, 8.076483, 12.59137], [3.3586, 2.26322, 11.933703], [2.015203, 4.513511, 11.344831], [3.3586, 6.731529, 10.708282], [2.015203, 0.893481, 10.059166], [3.3586, 3.169433, 9.45009], [2.015203, 5.391766, 8.800973], [3.3586, 7.609784, 8.164425], [2.015203, 1.799694, 7.575553], [3.3586, 4.046812, 6.917886], [2.015203, 6.229941, 6.239237], [3.3586, 0.511763, 5.657614], [6.045394, 7.581341, 16.048625], [7.388791, 1.863163, 16.630248], [6.045394, 4.046292, 17.308897], [7.388791, 6.29341, 17.966564], [6.045394, 0.483321, 18.555436], [7.388791, 2.701338, 19.191984], [6.045394, 4.923671, 19.841101], [7.388791, 7.199623, 20.450177], [3.3586, 1.361575, 0.317271], [4.701997, 3.579593, 0.95382], [3.3586, 5.829884, 1.542692], [4.701997, 0.016621, 2.200359], [3.3586, 2.199751, 2.879008], [4.701997, 4.541954, 3.460631], [3.3586, 6.699629, 4.013869], [4.701997, 2.669439, 5.104376], [4.701997, 5.423666, 15.495387], [6.045394, 1.393475, 14.40488], [4.701997, 3.551151, 13.851642], [6.045394, 5.893353, 13.270019], [4.701997, 8.076483, 12.59137], [6.045394, 2.26322, 11.933703], [4.701997, 4.513511, 11.344831], [6.045394, 6.731529, 10.708282], [4.701997, 0.893481, 10.059166], [6.045394, 3.169433, 9.45009], [4.701997, 5.391766, 8.800973], [6.045394, 7.609784, 8.164425], [4.701997, 1.799694, 7.575553], [6.045394, 4.046812, 6.917886], [4.701997, 6.229941, 6.239237], [6.045394, 0.511763, 5.657614], [0.671807, 7.581341, 16.048625], [2.015203, 1.863163, 16.630248], [0.671807, 4.046292, 17.308897], [2.015203, 6.29341, 17.966564], [0.671807, 0.483321, 18.555436], [2.015203, 2.701338, 19.191984], [0.671807, 4.923671, 19.841101], [2.015203, 7.199623, 20.450177], [6.045394, 1.361575, 0.317271], [7.388791, 3.579593, 0.95382], [6.045394, 5.829884, 1.542692], [7.388791, 0.016621, 2.200359], [6.045394, 2.199751, 2.879008], [7.388791, 4.541954, 3.460631], [6.045394, 6.699629, 4.013869], [7.388791, 2.669439, 5.104376], [7.388791, 5.423666, 15.495387], [0.671807, 1.393475, 14.40488], [7.388791, 3.551151, 13.851642], [0.671807, 5.893353, 13.270019], [7.388791, 8.076483, 12.59137], [0.671807, 2.26322, 11.933703], [7.388791, 4.513511, 11.344831], [0.671807, 6.731529, 10.708282], [7.388791, 0.893481, 10.059166], [0.671807, 3.169433, 9.45009], [7.388791, 5.391766, 8.800973], [0.671807, 7.609784, 8.164425], [7.388791, 1.799694, 7.575553], [0.671807, 4.046812, 6.917886], [7.388791, 6.229941, 6.239237], [0.671807, 0.511763, 5.657614]]}}, {"cell": "Σ9(221) tilt boundary with one Au", "site": "in place of one Rh, 0.1 Å from site 3, with like sites only 2.69 Å apart, 12 neighbours at 2.69–3.19 Å and the next at 3.67", "energy_from_the_grain_eV": -0.323, "k_mesh": [4, 4, 2], "energy_eV": -622604.1980731721, "stress_GPa": [[-0.4118, -0.0, -0.0], [-0.0, -0.974, -0.3393], [-0.0, -0.3393, -1.6036]], "total_site_moment_bohr_magnetons": 0.0, "start_made_by": "relaxation in the learned potential PET-OMat", "start_angstrom": {"symbols": ["Rh", "Au", "Rh", "Rh", "Rh", "Rh", "Rh", "Rh", "Rh", "Rh", "Rh", "Rh", "Rh", "Rh", "Rh", "Rh", "Rh", "Rh", "Rh", "Rh", "Rh", "Rh", "Rh", "Rh", "Rh", "Rh", "Rh", "Rh", "Rh", "Rh", "Rh", "Rh", "Rh", "Rh", "Rh", "Rh", "Rh", "Rh", "Rh", "Rh", "Rh", "Rh", "Rh", "Rh", "Rh", "Rh", "Rh", "Rh", "Rh", "Rh", "Rh", "Rh", "Rh", "Rh", "Rh", "Rh", "Rh", "Rh", "Rh", "Rh", "Rh", "Rh", "Rh", "Rh", "Rh", "Rh", "Rh", "Rh", "Rh", "Rh", "Rh", "Rh", "Rh", "Rh", "Rh", "Rh", "Rh", "Rh", "Rh", "Rh", "Rh", "Rh", "Rh", "Rh", "Rh", "Rh", "Rh", "Rh", "Rh", "Rh", "Rh", "Rh", "Rh", "Rh", "Rh", "Rh"], "cell": [[8.060381, 0.0, 0.0], [0.0, 8.060381, 0.0], [0.0, 0.0, 20.782022]], "positions": [[3.351096, 7.571451, 16.043822], [4.702941, 1.927559, 16.606092], [3.330149, 4.116022, 17.358061], [4.702941, 6.325139, 17.976826], [3.343477, 0.496197, 18.591901], [4.702941, 2.73693, 19.247111], [3.358725, 4.954697, 19.8643], [4.702941, 7.222963, 20.466516], [0.672751, 1.384387, 0.329835], [2.015537, 3.603274, 0.968324], [0.672751, 5.85263, 1.551093], [2.015871, 0.036621, 2.216108], [0.672751, 2.221991, 2.879603], [2.015697, 4.557031, 3.483586], [0.672751, 6.713961, 4.018903], [2.014979, 2.657344, 5.105054], [2.014516, 5.437661, 15.494931], [3.334535, 1.339638, 14.365497], [2.017823, 3.535806, 13.870179], [3.36038, 5.871022, 13.264491], [2.014138, 8.055394, 12.571141], [3.358891, 2.252907, 11.921512], [2.016406, 4.49918, 11.344808], [3.359613, 6.713891, 10.698049], [2.015082, 0.882433, 10.053124], [3.358632, 3.159213, 9.445443], [2.015899, 5.377858, 8.795014], [3.359096, 7.597627, 8.163758], [2.015862, 1.791084, 7.577031], [3.359895, 4.035555, 6.914718], [2.015974, 6.216309, 6.236241], [3.359416, 0.506774, 5.67028], [6.054786, 7.571451, 16.043822], [7.429258, 1.895103, 16.624707], [6.075734, 4.116022, 17.358061], [7.392199, 6.322532, 17.982793], [6.062405, 0.496197, 18.591901], [7.386458, 2.725761, 19.204904], [6.047157, 4.954697, 19.8643], [7.392467, 7.220317, 20.471153], [3.357939, 1.383388, 0.33309], [4.702941, 3.604048, 0.970749], [3.359169, 5.850022, 1.561546], [4.702941, 0.036515, 2.213458], [3.35884, 2.220939, 2.883405], [4.702941, 4.554486, 3.4758], [3.360333, 6.715238, 4.021637], [4.702941, 2.659114, 5.105865], [4.702941, 5.414281, 15.499401], [6.071347, 1.339638, 14.365497], [4.702941, 3.531838, 13.837139], [6.045502, 5.871022, 13.264491], [4.702941, 8.060035, 12.579063], [6.046991, 2.252907, 11.921512], [4.702941, 4.499329, 11.336688], [6.046269, 6.713891, 10.698049], [4.702941, 0.88046, 10.054275], [6.04725, 3.159213, 9.445443], [4.702941, 5.378878, 8.796842], [6.046786, 7.597627, 8.163758], [4.702941, 1.790573, 7.57693], [6.045987, 4.035555, 6.914718], [4.702941, 6.217941, 6.237636], [6.046466, 0.506774, 5.67028], [0.672751, 7.601125, 16.069314], [1.976624, 1.895103, 16.624707], [0.672751, 4.074749, 17.320618], [2.013683, 6.322532, 17.982793], [0.672751, 0.503916, 18.566756], [2.019425, 2.725761, 19.204904], [0.672751, 4.943661, 19.856987], [2.013415, 7.220317, 20.471153], [6.047943, 1.383388, 0.33309], [7.390345, 3.603274, 0.968324], [6.046713, 5.850022, 1.561546], [7.390011, 0.036621, 2.216108], [6.047042, 2.220939, 2.883405], [7.390185, 4.557031, 3.483586], [6.045549, 6.715238, 4.021637], [7.390904, 2.657344, 5.105054], [7.391366, 5.437661, 15.494931], [0.672751, 1.367819, 14.390201], [7.388059, 3.535806, 13.870179], [0.672751, 5.874369, 13.260224], [7.391744, 8.055394, 12.571141], [0.672751, 2.254076, 11.930397], [7.389476, 4.49918, 11.344808], [0.672751, 6.717235, 10.704229], [7.3908, 0.882433, 10.053124], [0.672751, 3.159778, 9.449422], [7.389983, 5.377858, 8.795014], [0.672751, 7.595907, 8.163008], [7.39002, 1.791084, 7.577031], [0.672751, 4.035607, 6.91691], [7.389908, 6.216309, 6.236241], [0.672751, 0.505174, 5.670002]]}, "relaxed_by_dft_angstrom": {"symbols": ["Rh", "Au", "Rh", "Rh", "Rh", "Rh", "Rh", "Rh", "Rh", "Rh", "Rh", "Rh", "Rh", "Rh", "Rh", "Rh", "Rh", "Rh", "Rh", "Rh", "Rh", "Rh", "Rh", "Rh", "Rh", "Rh", "Rh", "Rh", "Rh", "Rh", "Rh", "Rh", "Rh", "Rh", "Rh", "Rh", "Rh", "Rh", "Rh", "Rh", "Rh", "Rh", "Rh", "Rh", "Rh", "Rh", "Rh", "Rh", "Rh", "Rh", "Rh", "Rh", "Rh", "Rh", "Rh", "Rh", "Rh", "Rh", "Rh", "Rh", "Rh", "Rh", "Rh", "Rh", "Rh", "Rh", "Rh", "Rh", "Rh", "Rh", "Rh", "Rh", "Rh", "Rh", "Rh", "Rh", "Rh", "Rh", "Rh", "Rh", "Rh", "Rh", "Rh", "Rh", "Rh", "Rh", "Rh", "Rh", "Rh", "Rh", "Rh", "Rh", "Rh", "Rh", "Rh", "Rh"], "cell": [[8.060381, 0.0, 0.0], [0.0, 8.060381, 0.0], [0.0, 0.0, 20.782022]], "positions": [[3.348694, 7.579025, 16.0513], [4.702941, 1.926218, 16.599636], [3.332453, 4.114588, 17.350689], [4.702941, 6.330369, 17.979131], [3.344004, 0.497771, 18.592707], [4.702941, 2.737403, 19.245052], [3.359504, 4.953496, 19.861905], [4.702941, 7.222209, 20.467672], [0.672751, 1.387512, 0.332439], [2.015255, 3.604086, 0.9683], [0.672751, 5.854862, 1.551638], [2.015822, 0.038622, 2.218832], [0.672751, 2.222533, 2.882767], [2.016764, 4.555607, 3.47934], [0.672751, 6.708777, 4.020045], [2.015315, 2.661834, 5.106316], [2.015333, 5.4439, 15.492643], [3.333354, 1.337642, 14.3643], [2.015856, 3.531449, 13.872568], [3.361262, 5.864919, 13.261849], [2.014631, 8.049524, 12.573248], [3.358315, 2.251588, 11.925847], [2.015566, 4.494213, 11.343947], [3.359067, 6.711227, 10.699775], [2.015283, 0.880707, 10.054395], [3.358686, 3.157362, 9.443766], [2.016017, 5.378097, 8.795292], [3.359612, 7.598989, 8.164559], [2.015794, 1.789802, 7.576296], [3.360669, 4.03775, 6.914814], [2.016175, 6.21875, 6.23763], [3.359592, 0.50973, 5.665663], [6.057188, 7.579025, 16.0513], [7.426737, 1.900626, 16.617269], [6.073429, 4.114588, 17.350689], [7.393425, 6.32198, 17.983476], [6.061878, 0.497771, 18.592707], [7.386736, 2.725561, 19.203963], [6.046378, 4.953496, 19.861905], [7.391265, 7.220516, 20.470274], [3.357693, 1.383999, 0.3354], [4.702941, 3.605202, 0.972635], [3.357315, 5.852866, 1.560648], [4.702941, 0.037761, 2.213577], [3.358771, 2.220784, 2.88518], [4.702941, 4.552191, 3.470197], [3.361323, 6.711597, 4.022367], [4.702941, 2.663368, 5.106203], [4.702941, 5.424862, 15.499349], [6.072528, 1.337642, 14.3643], [4.702941, 3.530748, 13.841414], [6.04462, 5.864919, 13.261849], [4.702941, 8.054674, 12.580598], [6.047568, 2.251588, 11.925847], [4.702941, 4.495104, 11.336968], [6.046815, 6.711227, 10.699775], [4.702941, 0.88084, 10.05707], [6.047196, 3.157362, 9.443766], [4.702941, 5.378526, 8.798454], [6.04627, 7.598989, 8.164559], [4.702941, 1.789283, 7.576601], [6.045213, 4.03775, 6.914814], [4.702941, 6.220509, 6.239247], [6.04629, 0.50973, 5.665663], [0.672751, 7.602994, 16.073236], [1.979145, 1.900626, 16.617269], [0.672751, 4.07672, 17.318632], [2.012457, 6.32198, 17.983476], [0.672751, 0.505125, 18.573485], [2.019146, 2.725561, 19.203963], [0.672751, 4.942765, 19.856621], [2.014617, 7.220516, 20.470274], [6.048189, 1.383999, 0.3354], [7.390628, 3.604086, 0.9683], [6.048567, 5.852866, 1.560648], [7.39006, 0.038622, 2.218832], [6.047111, 2.220784, 2.88518], [7.389119, 4.555607, 3.47934], [6.044559, 6.711597, 4.022367], [7.390567, 2.661834, 5.106316], [7.390549, 5.4439, 15.492643], [0.672751, 1.361203, 14.388053], [7.390026, 3.531449, 13.872568], [0.672751, 5.866789, 13.257799], [7.391251, 8.049524, 12.573248], [0.672751, 2.252011, 11.931365], [7.390317, 4.494213, 11.343947], [0.672751, 6.715257, 10.706688], [7.390599, 0.880707, 10.054395], [0.672751, 3.158034, 9.447353], [7.389866, 5.378097, 8.795292], [0.672751, 7.596619, 8.163268], [7.390088, 1.789802, 7.576296], [0.672751, 4.037259, 6.917432], [7.389708, 6.21875, 6.23763], [0.672751, 0.508116, 5.665371]]}}, {"cell": "Σ9(221) tilt boundary with one Au", "site": "in place of one Rh, 0.1 Å from site 2, with like sites only 2.69 Å apart, 10 neighbours at 2.55–2.77 Å and the next at 3.22", "energy_from_the_grain_eV": -0.214, "k_mesh": [4, 4, 2], "energy_eV": -622604.0914444459, "stress_GPa": [[-0.1905, -0.0, -0.0], [-0.0, -1.3118, 0.2696], [-0.0, 0.2696, -1.4966]], "total_site_moment_bohr_magnetons": 0.0, "start_made_by": "relaxation in the learned potential PET-OMat", "start_angstrom": {"symbols": ["Rh", "Rh", "Rh", "Rh", "Rh", "Rh", "Rh", "Rh", "Rh", "Rh", "Rh", "Rh", "Rh", "Rh", "Rh", "Rh", "Rh", "Rh", "Rh", "Rh", "Rh", "Rh", "Rh", "Rh", "Rh", "Rh", "Rh", "Rh", "Rh", "Rh", "Rh", "Rh", "Rh", "Rh", "Rh", "Rh", "Rh", "Rh", "Rh", "Rh", "Rh", "Rh", "Rh", "Rh", "Rh", "Rh", "Rh", "Rh", "Rh", "Rh", "Rh", "Rh", "Rh", "Rh", "Rh", "Rh", "Rh", "Rh", "Rh", "Rh", "Rh", "Rh", "Rh", "Rh", "Au", "Rh", "Rh", "Rh", "Rh", "Rh", "Rh", "Rh", "Rh", "Rh", "Rh", "Rh", "Rh", "Rh", "Rh", "Rh", "Rh", "Rh", "Rh", "Rh", "Rh", "Rh", "Rh", "Rh", "Rh", "Rh", "Rh", "Rh", "Rh", "Rh", "Rh", "Rh"], "cell": [[8.060381, 0.0, 0.0], [0.0, 8.060381, 0.0], [0.0, 0.0, 20.782022]], "positions": [[3.389884, 7.5536, 16.019669], [4.702941, 1.818504, 16.658601], [3.360627, 4.010712, 17.330265], [4.702941, 6.262034, 17.975719], [3.354682, 0.451965, 18.5609], [4.702941, 2.668751, 19.212231], [3.362116, 4.900697, 19.861709], [4.702941, 7.181025, 20.459223], [0.672751, 1.345629, 0.342799], [2.01704, 3.562208, 0.971814], [0.672751, 5.814569, 1.555091], [2.017338, 0.000211, 2.214053], [0.672751, 2.18347, 2.891285], [2.016648, 4.536335, 3.465811], [0.672751, 6.689562, 4.025381], [2.016179, 2.682254, 5.112353], [2.024255, 5.33642, 15.51156], [3.357968, 1.442051, 14.416721], [2.028771, 3.594073, 13.7849], [3.357874, 5.943406, 13.301329], [2.012232, 8.11782, 12.600381], [3.363079, 2.286, 11.918012], [2.019867, 4.554684, 11.327745], [3.358022, 6.768563, 10.715698], [2.016012, 0.919341, 10.053558], [3.360803, 3.197768, 9.445655], [2.017029, 5.42116, 8.800486], [3.359649, 7.634713, 8.163588], [2.016461, 1.821636, 7.574707], [3.359964, 4.069481, 6.918762], [2.016559, 6.253096, 6.248023], [3.35972, 0.525058, 5.651615], [6.015998, 7.5536, 16.019669], [7.373399, 1.855282, 16.658083], [6.045255, 4.010712, 17.330265], [7.376306, 6.250737, 17.998823], [6.051201, 0.451965, 18.5609], [7.388319, 2.674711, 19.215632], [6.043766, 4.900697, 19.861709], [7.389577, 7.18061, 20.46477], [3.359422, 1.341165, 0.334989], [4.702941, 3.565787, 0.95914], [3.359827, 5.815686, 1.555454], [4.702941, 0.001571, 2.210729], [3.361087, 2.179909, 2.89765], [4.702941, 4.533403, 3.463257], [3.360587, 6.688854, 4.025109], [4.702941, 2.682868, 5.113032], [4.702941, 5.374339, 15.516265], [6.047914, 1.442051, 14.416721], [4.702941, 3.584657, 13.812958], [6.048009, 5.943406, 13.301329], [4.702941, 8.116327, 12.596294], [6.042804, 2.286, 11.918012], [4.702941, 4.554293, 11.342188], [6.047861, 6.768563, 10.715698], [4.702941, 0.918008, 10.053803], [6.04508, 3.197768, 9.445655], [4.702941, 5.421599, 8.805457], [6.046233, 7.634713, 8.163588], [4.702941, 1.820468, 7.574366], [6.045918, 4.069481, 6.918762], [4.702941, 6.252472, 6.249911], [6.046163, 0.525058, 5.651615], [0.672751, 7.586094, 15.962522], [2.032483, 1.855282, 16.658083], [0.672751, 4.024806, 17.337212], [2.029576, 6.250737, 17.998823], [0.672751, 0.461644, 18.602471], [2.017563, 2.674711, 19.215632], [0.672751, 4.904034, 19.856684], [2.016305, 7.18061, 20.46477], [6.046461, 1.341165, 0.334989], [7.388842, 3.562208, 0.971814], [6.046055, 5.815686, 1.555454], [7.388544, 0.000211, 2.214053], [6.044795, 2.179909, 2.89765], [7.389234, 4.536335, 3.465811], [6.045296, 6.688854, 4.025109], [7.389703, 2.682254, 5.112353], [7.381627, 5.33642, 15.51156], [0.672751, 1.521349, 14.391999], [7.377111, 3.594073, 13.7849], [0.672751, 5.918178, 13.265805], [7.39365, 8.11782, 12.600381], [0.672751, 2.29863, 11.906305], [7.386015, 4.554684, 11.327745], [0.672751, 6.768988, 10.710159], [7.38987, 0.919341, 10.053558], [0.672751, 3.198932, 9.43973], [7.388853, 5.42116, 8.800486], [0.672751, 7.635007, 8.162662], [7.389422, 1.821636, 7.574707], [0.672751, 4.070338, 6.914679], [7.389323, 6.253096, 6.248023], [0.672751, 0.525298, 5.651534]]}, "relaxed_by_dft_angstrom": {"symbols": ["Rh", "Rh", "Rh", "Rh", "Rh", "Rh", "Rh", "Rh", "Rh", "Rh", "Rh", "Rh", "Rh", "Rh", "Rh", "Rh", "Rh", "Rh", "Rh", "Rh", "Rh", "Rh", "Rh", "Rh", "Rh", "Rh", "Rh", "Rh", "Rh", "Rh", "Rh", "Rh", "Rh", "Rh", "Rh", "Rh", "Rh", "Rh", "Rh", "Rh", "Rh", "Rh", "Rh", "Rh", "Rh", "Rh", "Rh", "Rh", "Rh", "Rh", "Rh", "Rh", "Rh", "Rh", "Rh", "Rh", "Rh", "Rh", "Rh", "Rh", "Rh", "Rh", "Rh", "Rh", "Au", "Rh", "Rh", "Rh", "Rh", "Rh", "Rh", "Rh", "Rh", "Rh", "Rh", "Rh", "Rh", "Rh", "Rh", "Rh", "Rh", "Rh", "Rh", "Rh", "Rh", "Rh", "Rh", "Rh", "Rh", "Rh", "Rh", "Rh", "Rh", "Rh", "Rh", "Rh"], "cell": [[8.060381, 0.0, 0.0], [0.0, 8.060381, 0.0], [0.0, 0.0, 20.782022]], "positions": [[3.392029, 7.56172, 16.039701], [4.702941, 1.832093, 16.647162], [3.359867, 4.01469, 17.324797], [4.702941, 6.261268, 17.976837], [3.354007, 0.458002, 18.561488], [4.702941, 2.672816, 19.208071], [3.3618, 4.901943, 19.859373], [4.702941, 7.183381, 20.459344], [0.672751, 1.348135, 0.341253], [2.017454, 3.562485, 0.971764], [0.672751, 5.816314, 1.553142], [2.017713, 0.001535, 2.214895], [0.672751, 2.18429, 2.89285], [2.015909, 4.535921, 3.462221], [0.672751, 6.688951, 4.024944], [2.016636, 2.685405, 5.1129], [2.024556, 5.356752, 15.504689], [3.364437, 1.425657, 14.410234], [2.031988, 3.580769, 13.807522], [3.356855, 5.931639, 13.287391], [2.013783, 8.108406, 12.596397], [3.364446, 2.287011, 11.918197], [2.020252, 4.545836, 11.329345], [3.358337, 6.763721, 10.712307], [2.014036, 0.920115, 10.056051], [3.361669, 3.195652, 9.445539], [2.016366, 5.42048, 8.799698], [3.359624, 7.636036, 8.163415], [2.016091, 1.823085, 7.574408], [3.359801, 4.073015, 6.918908], [2.016002, 6.256563, 6.248614], [3.360138, 0.527244, 5.649497], [6.013853, 7.56172, 16.039701], [7.379327, 1.861495, 16.644086], [6.046015, 4.01469, 17.324797], [7.373772, 6.250035, 18.002554], [6.051876, 0.458002, 18.561488], [7.387699, 2.679386, 19.210956], [6.044083, 4.901943, 19.859373], [7.388259, 7.182004, 20.467768], [3.359928, 1.343384, 0.331991], [4.702941, 3.564288, 0.961428], [3.360709, 5.815671, 1.554986], [4.702941, 0.002934, 2.210744], [3.36081, 2.178861, 2.900119], [4.702941, 4.533014, 3.463805], [3.360036, 6.687741, 4.024712], [4.702941, 2.685932, 5.114931], [4.702941, 5.391795, 15.507095], [6.041446, 1.425657, 14.410234], [4.702941, 3.574489, 13.830286], [6.049028, 5.931639, 13.287391], [4.702941, 8.106751, 12.593379], [6.041436, 2.287011, 11.918197], [4.702941, 4.546567, 11.342944], [6.047546, 6.763721, 10.712307], [4.702941, 0.917298, 10.055527], [6.044213, 3.195652, 9.445539], [4.702941, 5.42081, 8.80358], [6.046258, 7.636036, 8.163415], [4.702941, 1.820936, 7.573701], [6.046082, 4.073015, 6.918908], [4.702941, 6.256046, 6.249065], [6.045744, 0.527244, 5.649497], [0.672751, 7.588409, 16.003583], [2.026555, 1.861495, 16.644086], [0.672751, 4.027716, 17.328316], [2.032111, 6.250035, 18.002554], [0.672751, 0.468462, 18.609897], [2.018183, 2.679386, 19.210956], [0.672751, 4.902557, 19.85696], [2.017623, 7.182004, 20.467768], [6.045955, 1.343384, 0.331991], [7.388428, 3.562485, 0.971764], [6.045173, 5.815671, 1.554986], [7.38817, 0.001535, 2.214895], [6.045072, 2.178861, 2.900119], [7.389974, 4.535921, 3.462221], [6.045846, 6.687741, 4.024712], [7.389246, 2.685405, 5.1129], [7.381327, 5.356752, 15.504689], [0.672751, 1.495208, 14.382133], [7.373895, 3.580769, 13.807522], [0.672751, 5.907029, 13.260921], [7.3921, 8.108406, 12.596397], [0.672751, 2.30372, 11.916313], [7.385631, 4.545836, 11.329345], [0.672751, 6.762801, 10.708447], [7.391847, 0.920115, 10.056051], [0.672751, 3.197012, 9.440825], [7.389516, 5.42048, 8.799698], [0.672751, 7.636467, 8.163674], [7.389791, 1.823085, 7.574408], [0.672751, 4.073748, 6.913872], [7.389881, 6.256563, 6.248614], [0.672751, 0.527291, 5.651059]]}}, {"cell": "Σ9(221) tilt boundary with one Au", "site": "in place of one Rh, 0.1 Å from site 4, with like sites only 2.69 Å apart, 11 neighbours at 2.67–2.79 Å and the next at 3.70", "energy_from_the_grain_eV": -0.184, "k_mesh": [4, 4, 2], "energy_eV": -622604.0631730787, "stress_GPa": [[-0.4921, -0.0, -0.0], [-0.0, -1.3255, 0.084], [-0.0, 0.084, -1.3662]], "total_site_moment_bohr_magnetons": 0.0, "start_made_by": "relaxation in the learned potential PET-OMat", "start_angstrom": {"symbols": ["Rh", "Rh", "Rh", "Rh", "Rh", "Rh", "Rh", "Rh", "Rh", "Rh", "Rh", "Rh", "Rh", "Rh", "Rh", "Rh", "Rh", "Rh", "Rh", "Rh", "Rh", "Rh", "Rh", "Rh", "Rh", "Rh", "Rh", "Rh", "Rh", "Rh", "Rh", "Rh", "Rh", "Rh", "Rh", "Rh", "Rh", "Rh", "Rh", "Rh", "Rh", "Rh", "Rh", "Rh", "Rh", "Rh", "Rh", "Rh", "Rh", "Rh", "Rh", "Rh", "Rh", "Rh", "Rh", "Rh", "Rh", "Rh", "Rh", "Rh", "Rh", "Rh", "Rh", "Rh", "Rh", "Rh", "Au", "Rh", "Rh", "Rh", "Rh", "Rh", "Rh", "Rh", "Rh", "Rh", "Rh", "Rh", "Rh", "Rh", "Rh", "Rh", "Rh", "Rh", "Rh", "Rh", "Rh", "Rh", "Rh", "Rh", "Rh", "Rh", "Rh", "Rh", "Rh", "Rh"], "cell": [[8.060381, 0.0, 0.0], [0.0, 8.060381, 0.0], [0.0, 0.0, 20.782022]], "positions": [[3.36585, 7.603139, 16.065367], [4.702941, 1.868009, 16.63396], [3.401447, 4.056428, 17.308437], [4.702941, 6.297896, 17.977493], [3.3618, 0.482802, 18.578384], [4.702941, 2.698942, 19.197914], [3.355484, 4.930986, 19.848866], [4.702941, 7.20152, 20.467971], [0.672751, 1.369611, 0.331495], [2.0168, 3.587893, 0.966725], [0.672751, 5.840961, 1.568597], [2.017667, 0.026105, 2.216773], [0.672751, 2.208406, 2.887774], [2.017617, 4.547466, 3.478641], [0.672751, 6.703739, 4.022313], [2.016214, 2.667476, 5.110864], [2.043552, 5.476428, 15.456402], [3.362323, 1.398942, 14.401769], [2.01706, 3.556535, 13.846297], [3.361821, 5.889336, 13.247872], [2.016033, 8.079468, 12.592422], [3.359207, 2.264249, 11.932672], [2.015424, 4.510671, 11.336024], [3.358944, 6.734202, 10.706227], [2.016071, 0.894742, 10.06059], [3.359788, 3.168802, 9.448264], [2.016135, 5.392695, 8.800732], [3.359503, 7.610675, 8.16523], [2.016102, 1.798536, 7.578312], [3.359483, 4.047056, 6.920168], [2.016304, 6.230134, 6.243063], [3.359726, 0.513265, 5.661365], [6.040032, 7.603139, 16.065367], [7.365042, 1.804656, 16.644764], [6.004435, 4.056428, 17.308437], [7.37473, 6.322046, 17.98275], [6.044082, 0.482802, 18.578384], [7.373735, 2.700727, 19.224483], [6.050398, 4.930986, 19.848866], [7.390088, 7.205004, 20.469029], [3.358353, 1.371618, 0.330999], [4.702941, 3.588494, 0.96403], [3.359141, 5.833714, 1.556723], [4.702941, 0.026095, 2.202436], [3.35995, 2.205819, 2.889779], [4.702941, 4.547921, 3.472696], [3.361276, 6.704332, 4.021851], [4.702941, 2.668995, 5.110185], [4.702941, 5.450587, 15.487681], [6.043559, 1.398942, 14.401769], [4.702941, 3.55972, 13.850092], [6.044061, 5.889336, 13.247872], [4.702941, 8.078563, 12.590214], [6.046676, 2.264249, 11.932672], [4.702941, 4.512784, 11.340515], [6.046938, 6.734202, 10.706227], [4.702941, 0.895239, 10.060111], [6.046094, 3.168802, 9.448264], [4.702941, 5.39272, 8.801403], [6.046379, 7.610675, 8.16523], [4.702941, 1.798923, 7.578031], [6.0464, 4.047056, 6.920168], [4.702941, 6.229931, 6.243266], [6.046156, 0.513265, 5.661365], [0.672751, 7.582576, 16.066804], [2.040841, 1.804656, 16.644764], [0.672751, 4.033906, 17.245104], [2.031153, 6.322046, 17.98275], [0.672751, 0.491782, 18.575982], [2.032147, 2.700727, 19.224483], [0.672751, 4.945689, 19.8877], [2.015794, 7.205004, 20.469029], [6.047529, 1.371618, 0.330999], [7.389082, 3.587893, 0.966725], [6.046742, 5.833714, 1.556723], [7.388216, 0.026105, 2.216773], [6.045933, 2.205819, 2.889779], [7.388265, 4.547466, 3.478641], [6.044606, 6.704332, 4.021851], [7.389669, 2.667476, 5.110864], [7.36233, 5.476428, 15.456402], [0.672751, 1.394328, 14.413739], [7.388822, 3.556535, 13.846297], [0.672751, 5.889441, 13.252936], [7.38985, 8.079468, 12.592422], [0.672751, 2.263102, 11.938249], [7.390458, 4.510671, 11.336024], [0.672751, 6.73322, 10.707702], [7.389811, 0.894742, 10.06059], [0.672751, 3.167816, 9.449749], [7.389747, 5.392695, 8.800732], [0.672751, 7.610174, 8.166382], [7.389781, 1.798536, 7.578312], [0.672751, 4.046622, 6.920506], [7.389578, 6.230134, 6.243063], [0.672751, 0.513453, 5.662413]]}, "relaxed_by_dft_angstrom": {"symbols": ["Rh", "Rh", "Rh", "Rh", "Rh", "Rh", "Rh", "Rh", "Rh", "Rh", "Rh", "Rh", "Rh", "Rh", "Rh", "Rh", "Rh", "Rh", "Rh", "Rh", "Rh", "Rh", "Rh", "Rh", "Rh", "Rh", "Rh", "Rh", "Rh", "Rh", "Rh", "Rh", "Rh", "Rh", "Rh", "Rh", "Rh", "Rh", "Rh", "Rh", "Rh", "Rh", "Rh", "Rh", "Rh", "Rh", "Rh", "Rh", "Rh", "Rh", "Rh", "Rh", "Rh", "Rh", "Rh", "Rh", "Rh", "Rh", "Rh", "Rh", "Rh", "Rh", "Rh", "Rh", "Rh", "Rh", "Au", "Rh", "Rh", "Rh", "Rh", "Rh", "Rh", "Rh", "Rh", "Rh", "Rh", "Rh", "Rh", "Rh", "Rh", "Rh", "Rh", "Rh", "Rh", "Rh", "Rh", "Rh", "Rh", "Rh", "Rh", "Rh", "Rh", "Rh", "Rh", "Rh"], "cell": [[8.060381, 0.0, 0.0], [0.0, 8.060381, 0.0], [0.0, 0.0, 20.782022]], "positions": [[3.366003, 7.603419, 16.062247], [4.702941, 1.863721, 16.632708], [3.404058, 4.051175, 17.308707], [4.702941, 6.296222, 17.97508], [3.363106, 0.477417, 18.580213], [4.702941, 2.694751, 19.199923], [3.354897, 4.929202, 19.848516], [4.702941, 7.196961, 20.470518], [0.672751, 1.365097, 0.335931], [2.016651, 3.586462, 0.967331], [0.672751, 5.838262, 1.57157], [2.018402, 0.025439, 2.217935], [0.672751, 2.210301, 2.888225], [2.018211, 4.546739, 3.479524], [0.672751, 6.702754, 4.022407], [2.016668, 2.668765, 5.112139], [2.046279, 5.465831, 15.461811], [3.360104, 1.40678, 14.401491], [2.019332, 3.562885, 13.835833], [3.36, 5.895759, 13.254987], [2.015908, 8.08391, 12.595102], [3.359692, 2.265667, 11.928349], [2.015434, 4.513618, 11.336124], [3.358214, 6.737392, 10.708744], [2.016511, 0.895698, 10.059818], [3.360252, 3.171454, 9.447023], [2.016449, 5.394734, 8.80087], [3.358641, 7.611664, 8.164728], [2.015421, 1.799451, 7.578118], [3.359653, 4.049128, 6.921176], [2.016821, 6.229397, 6.239603], [3.359831, 0.514312, 5.660882], [6.03988, 7.603419, 16.062247], [7.366374, 1.798887, 16.645275], [6.001824, 4.051175, 17.308707], [7.375577, 6.320349, 17.980673], [6.042776, 0.477417, 18.580213], [7.375327, 2.698518, 19.220514], [6.050985, 4.929202, 19.848516], [7.39069, 7.201418, 20.469337], [3.358263, 1.368182, 0.330918], [4.702941, 3.588068, 0.962642], [3.359983, 5.83255, 1.558015], [4.702941, 0.027433, 2.206589], [3.359274, 2.206487, 2.890028], [4.702941, 4.545592, 3.47113], [3.36234, 6.703027, 4.021779], [4.702941, 2.671425, 5.111386], [4.702941, 5.441871, 15.486803], [6.045778, 1.40678, 14.401491], [4.702941, 3.557959, 13.84693], [6.045883, 5.895759, 13.254987], [4.702941, 8.081543, 12.591535], [6.04619, 2.265667, 11.928349], [4.702941, 4.517164, 11.343267], [6.047668, 6.737392, 10.708744], [4.702941, 0.895726, 10.058977], [6.045631, 3.171454, 9.447023], [4.702941, 5.395147, 8.803054], [6.047242, 7.611664, 8.164728], [4.702941, 1.799809, 7.577889], [6.04623, 4.049128, 6.921176], [4.702941, 6.231201, 6.24388], [6.046052, 0.514312, 5.660882], [0.672751, 7.57797, 16.053252], [2.039508, 1.798887, 16.645275], [0.672751, 4.030133, 17.24683], [2.030305, 6.320349, 17.980673], [0.672751, 0.490449, 18.576635], [2.030555, 2.698518, 19.220514], [0.672751, 4.944927, 19.886751], [2.015192, 7.201418, 20.469337], [6.04762, 1.368182, 0.330918], [7.389232, 3.586462, 0.967331], [6.045899, 5.83255, 1.558015], [7.38748, 0.025439, 2.217935], [6.046608, 2.206487, 2.890028], [7.387671, 4.546739, 3.479524], [6.043543, 6.703027, 4.021779], [7.389214, 2.668765, 5.112139], [7.359604, 5.465831, 15.461811], [0.672751, 1.406863, 14.414384], [7.38655, 3.562885, 13.835833], [0.672751, 5.896451, 13.261857], [7.389974, 8.08391, 12.595102], [0.672751, 2.264228, 11.93458], [7.390448, 4.513618, 11.336124], [0.672751, 6.735497, 10.710548], [7.389371, 0.895698, 10.059818], [0.672751, 3.169834, 9.44905], [7.389433, 5.394734, 8.80087], [0.672751, 7.610232, 8.167221], [7.390461, 1.799451, 7.578118], [0.672751, 4.048803, 6.920499], [7.389062, 6.229397, 6.239603], [0.672751, 0.515231, 5.66146]]}}, {"cell": "clean Σ5(100) twist boundary", "k_mesh": [4, 4, 2], "energy_eV": -641516.1895458375, "stress_GPa": [[0.8023, 0.0, -0.0], [0.0, 0.8023, -0.0], [-0.0, -0.0, -0.1472]], "total_site_moment_bohr_magnetons": 0.0, "start_made_by": "relaxation in the learned potential PET-OMat", "start_angstrom": {"symbols": ["Rh", "Rh", "Rh", "Rh", "Rh", "Rh", "Rh", "Rh", "Rh", "Rh", "Rh", "Rh", "Rh", "Rh", "Rh", "Rh", "Rh", "Rh", "Rh", "Rh", "Rh", "Rh", "Rh", "Rh", "Rh", "Rh", "Rh", "Rh", "Rh", "Rh", "Rh", "Rh", "Rh", "Rh", "Rh", "Rh", "Rh", "Rh", "Rh", "Rh", "Rh", "Rh", "Rh", "Rh", "Rh", "Rh", "Rh", "Rh", "Rh", "Rh", "Rh", "Rh", "Rh", "Rh", "Rh", "Rh", "Rh", "Rh", "Rh", "Rh", "Rh", "Rh", "Rh", "Rh", "Rh", "Rh", "Rh", "Rh", "Rh", "Rh", "Rh", "Rh", "Rh", "Rh", "Rh", "Rh", "Rh", "Rh", "Rh", "Rh", "Rh", "Rh", "Rh", "Rh", "Rh", "Rh", "Rh", "Rh", "Rh", "Rh", "Rh", "Rh", "Rh", "Rh", "Rh", "Rh", "Rh", "Rh", "Rh", "Rh"], "cell": [[8.060381, -2.686794, 0.0], [2.686794, 8.060381, 0.0], [0.0, 0.0, 19.503282]], "positions": [[8.083359, 2.701958, 15.791338], [2.668111, 2.695696, 15.791338], [2.692072, 5.36479, 15.791338], [8.062528, -2.67476, 15.519738], [8.059397, 0.032864, 15.791338], [9.422802, 4.045449, 17.599945], [4.035563, 4.025347, 17.599945], [6.715907, 1.372307, 17.599945], [1.328668, 1.352205, 17.599945], [1.345544, 4.042224, 17.627482], [0.002148, 0.012033, 0.010569], [8.048191, 0.004111, 0.010569], [8.054606, 2.713164, 0.010569], [2.696864, 2.68449, 0.010569], [2.703279, 5.393543, 0.010569], [1.328668, 1.352205, 1.924476], [1.345544, 4.042224, 1.896938], [9.422802, 4.045449, 1.924476], [4.035563, 4.025347, 1.924476], [6.715907, 1.372307, 1.924476], [2.668111, 2.695696, 3.733082], [2.692072, 5.36479, 3.733082], [5.375735, 2.698827, 4.004682], [8.059397, 0.032864, 3.733082], [8.083359, 2.701958, 3.733082], [2.972624, 6.206444, 13.484723], [7.778846, -0.80879, 13.484723], [7.241705, 2.98251, 13.484723], [9.405925, 1.35543, 13.756323], [3.509765, 2.415144, 13.484723], [7.537876, 1.098317, 11.676117], [1.602657, 2.174174, 11.676117], [9.148812, 3.22348, 11.676117], [3.213594, 4.299337, 11.676117], [5.375735, 2.698827, 11.64858], [9.405925, 1.35543, 9.76221], [3.480039, 2.423431, 9.76221], [2.964337, 6.176718, 9.76221], [7.787133, -0.779064, 9.76221], [7.271431, 2.974223, 9.76221], [3.213594, 4.299337, 7.848304], [8.062528, -2.67476, 7.875841], [7.537876, 1.098317, 7.848304], [1.602657, 2.174174, 7.848304], [9.148812, 3.22348, 7.848304], [7.778846, -0.80879, 6.039697], [7.241705, 2.98251, 6.039697], [9.405925, 1.35543, 5.768097], [3.509765, 2.415144, 6.039697], [2.972624, 6.206444, 6.039697], [2.709772, 0.015165, 15.791338], [8.041698, 5.382489, 15.791338], [5.378866, -0.008797, 15.791338], [5.375735, 2.698827, 15.519738], [5.372603, 5.406451, 15.791338], [4.049214, 1.358655, 17.599945], [6.722357, -1.34824, 17.599945], [4.029113, 6.745894, 17.599945], [6.702255, 4.038999, 17.599945], [4.032338, -1.331364, 17.627482], [5.375735, 2.698827, 0.010569], [5.361397, 5.377698, 0.010569], [2.681018, 0.026371, 0.010569], [8.070451, 5.371283, 0.010569], [5.390072, 0.019956, 0.010569], [6.702255, 4.038999, 1.924476], [4.032338, -1.331364, 1.896938], [4.049214, 1.358655, 1.924476], [6.722357, -1.34824, 1.924476], [4.029113, 6.745894, 1.924476], [8.041698, 5.382489, 3.733082], [5.378866, -0.008797, 3.733082], [8.062528, -2.67476, 4.004682], [5.372603, 5.406451, 3.733082], [2.709772, 0.015165, 3.733082], [5.659418, 0.832857, 13.484723], [5.092052, 4.564797, 13.484723], [1.868117, 0.295716, 13.484723], [4.032338, -1.331364, 13.756323], [8.883352, 5.101938, 13.484723], [4.851082, 6.471904, 11.676117], [6.976245, 4.860968, 11.676117], [3.775225, 0.536686, 11.676117], [5.900388, -1.07425, 11.676117], [8.062528, -2.67476, 11.64858], [4.032338, -1.331364, 9.76221], [8.853626, 5.110225, 9.76221], [5.65113, 0.803131, 9.76221], [5.100339, 4.594523, 9.76221], [1.897844, 0.287429, 9.76221], [5.900388, -1.07425, 7.848304], [5.375735, 2.698827, 7.875841], [4.851082, 6.471904, 7.848304], [6.976245, 4.860968, 7.848304], [3.775225, 0.536686, 7.848304], [5.092052, 4.564797, 6.039697], [1.868117, 0.295716, 6.039697], [4.032338, -1.331364, 5.768097], [8.883352, 5.101938, 6.039697], [5.659418, 0.832857, 6.039697]]}, "relaxed_by_dft_angstrom": {"symbols": ["Rh", "Rh", "Rh", "Rh", "Rh", "Rh", "Rh", "Rh", "Rh", "Rh", "Rh", "Rh", "Rh", "Rh", "Rh", "Rh", "Rh", "Rh", "Rh", "Rh", "Rh", "Rh", "Rh", "Rh", "Rh", "Rh", "Rh", "Rh", "Rh", "Rh", "Rh", "Rh", "Rh", "Rh", "Rh", "Rh", "Rh", "Rh", "Rh", "Rh", "Rh", "Rh", "Rh", "Rh", "Rh", "Rh", "Rh", "Rh", "Rh", "Rh", "Rh", "Rh", "Rh", "Rh", "Rh", "Rh", "Rh", "Rh", "Rh", "Rh", "Rh", "Rh", "Rh", "Rh", "Rh", "Rh", "Rh", "Rh", "Rh", "Rh", "Rh", "Rh", "Rh", "Rh", "Rh", "Rh", "Rh", "Rh", "Rh", "Rh", "Rh", "Rh", "Rh", "Rh", "Rh", "Rh", "Rh", "Rh", "Rh", "Rh", "Rh", "Rh", "Rh", "Rh", "Rh", "Rh", "Rh", "Rh", "Rh", "Rh"], "cell": [[8.060381, -2.686794, 0.0], [2.686794, 8.060381, 0.0], [0.0, 0.0, 19.503282]], "positions": [[8.09272, 2.694908, 15.78222], [2.65875, 2.702746, 15.78222], [2.685023, 5.35543, 15.78222], [8.062528, -2.674761, 15.528626], [8.066447, 0.042224, 15.78222], [9.417969, 4.045945, 17.601695], [4.03606, 4.030181, 17.601695], [6.71541, 1.367473, 17.601695], [1.333501, 1.351709, 17.601695], [1.345544, 4.042224, 17.639641], [0.002147, 0.012033, 0.010569], [8.04953, 7.3e-05, 0.010569], [8.050569, 2.711825, 0.010569], [2.700901, 2.685829, 0.010569], [2.701939, 5.397581, 0.010569], [1.333501, 1.351709, 1.922726], [1.345544, 4.042224, 1.884779], [9.417969, 4.045945, 1.922726], [4.03606, 4.030181, 1.922726], [6.71541, 1.367473, 1.922726], [2.65875, 2.702746, 3.7422], [2.685023, 5.35543, 3.7422], [5.375735, 2.698827, 3.995795], [8.066447, 0.042224, 3.7422], [8.09272, 2.694908, 3.7422], [2.9726, 6.218163, 13.493841], [7.778869, -0.820509, 13.493841], [7.229986, 2.982486, 13.493841], [9.405925, 1.35543, 13.747436], [3.521483, 2.415168, 13.493841], [7.535373, 1.094152, 11.674367], [1.606822, 2.171672, 11.674367], [9.144648, 3.225982, 11.674367], [3.216097, 4.303502, 11.674367], [5.375735, 2.698827, 11.63642], [9.405925, 1.35543, 9.76221], [3.477612, 2.426925, 9.76221], [2.960843, 6.174292, 9.76221], [7.790626, -0.776638, 9.76221], [7.273857, 2.970729, 9.76221], [3.216097, 4.303502, 7.850054], [8.062528, -2.674761, 7.888], [7.535373, 1.094152, 7.850054], [1.606822, 2.171672, 7.850054], [9.144648, 3.225982, 7.850054], [7.778869, -0.820509, 6.030579], [7.229986, 2.982486, 6.030579], [9.405925, 1.35543, 5.776985], [3.521483, 2.415168, 6.030579], [2.9726, 6.218163, 6.030579], [2.719132, 0.008115, 15.78222], [8.032337, 5.389539, 15.78222], [5.371816, -0.018158, 15.78222], [5.375735, 2.698827, 15.528626], [5.379654, 5.415812, 15.78222], [4.044381, 1.359152, 17.601695], [6.722853, -1.343407, 17.601695], [4.028616, 6.741061, 17.601695], [6.707088, 4.038502, 17.601695], [4.032338, -1.331364, 17.639641], [5.375735, 2.698827, 0.010569], [5.362737, 5.373661, 0.010569], [2.676981, 0.025032, 0.010569], [8.074489, 5.372622, 0.010569], [5.388733, 0.023993, 0.010569], [6.707088, 4.038502, 1.922726], [4.032338, -1.331364, 1.884779], [4.044381, 1.359152, 1.922726], [6.722853, -1.343407, 1.922726], [4.028616, 6.741061, 1.922726], [8.032337, 5.389539, 3.7422], [5.371816, -0.018158, 3.7422], [8.062528, -2.674761, 3.995795], [5.379654, 5.415812, 3.7422], [2.719132, 0.008115, 3.7422], [5.659394, 0.844576, 13.493841], [5.092076, 4.553078, 13.493841], [1.856399, 0.295693, 13.493841], [4.032338, -1.331364, 13.747436], [8.895071, 5.101961, 13.493841], [4.84858, 6.46774, 11.674367], [6.98041, 4.858465, 11.674367], [3.77106, 0.539189, 11.674367], [5.90289, -1.070086, 11.674367], [8.062528, -2.674761, 11.63642], [4.032338, -1.331364, 9.76221], [8.8512, 5.113719, 9.76221], [5.647637, 0.800705, 9.76221], [5.103833, 4.596949, 9.76221], [1.90027, 0.283935, 9.76221], [5.90289, -1.070086, 7.850054], [5.375735, 2.698827, 7.888], [4.84858, 6.46774, 7.850054], [6.98041, 4.858465, 7.850054], [3.77106, 0.539189, 7.850054], [5.092076, 4.553078, 6.030579], [1.856399, 0.295693, 6.030579], [4.032338, -1.331364, 5.776985], [8.895071, 5.101961, 6.030579], [5.659394, 0.844576, 6.030579]]}}, {"cell": "Σ5(100) twist boundary with one Au", "site": "in place of one Rh, 0.0 Å from site 2, 12 neighbours at 2.77–2.85 Å and the next at 3.79", "energy_from_the_grain_eV": -0.645, "k_mesh": [4, 4, 2], "energy_eV": -648264.3235229237, "stress_GPa": [[0.1859, 0.0, 0.0], [0.0, 0.1859, -0.0], [0.0, -0.0, -0.7431]], "total_site_moment_bohr_magnetons": 0.0, "start_made_by": "relaxation in the learned potential PET-OMat", "start_angstrom": {"symbols": ["Rh", "Rh", "Rh", "Rh", "Rh", "Rh", "Rh", "Rh", "Rh", "Rh", "Rh", "Rh", "Rh", "Rh", "Rh", "Rh", "Rh", "Rh", "Rh", "Rh", "Rh", "Rh", "Rh", "Rh", "Rh", "Rh", "Rh", "Rh", "Rh", "Rh", "Rh", "Rh", "Rh", "Rh", "Rh", "Rh", "Rh", "Rh", "Rh", "Rh", "Rh", "Rh", "Rh", "Rh", "Rh", "Rh", "Rh", "Rh", "Rh", "Rh", "Rh", "Rh", "Rh", "Rh", "Rh", "Rh", "Rh", "Rh", "Rh", "Rh", "Rh", "Rh", "Rh", "Rh", "Rh", "Rh", "Rh", "Rh", "Rh", "Rh", "Rh", "Rh", "Rh", "Rh", "Rh", "Rh", "Rh", "Rh", "Rh", "Rh", "Rh", "Rh", "Rh", "Rh", "Rh", "Rh", "Rh", "Rh", "Rh", "Rh", "Rh", "Rh", "Rh", "Rh", "Rh", "Rh", "Rh", "Au", "Rh", "Rh"], "cell": [[8.060381, -2.686794, 0.0], [2.686794, 8.060381, 0.0], [0.0, 0.0, 19.503282]], "positions": [[8.093812, 2.699054, 15.786233], [2.659091, 2.705537, 15.786233], [2.686417, 5.358523, 15.786233], [8.063245, -2.671292, 15.534026], [8.066487, 0.046069, 15.786233], [9.419552, 4.050731, 17.602824], [4.038094, 4.032784, 17.602824], [6.714811, 1.371808, 17.602824], [1.333352, 1.353861, 17.602824], [1.346261, 4.045693, 17.639368], [0.002864, 0.015502, 0.007871], [8.053885, 0.001593, 0.010365], [8.049338, 2.711656, 0.010365], [2.703566, 2.692936, 0.010365], [2.699017, 5.402998, 0.010365], [1.334741, 1.360623, 1.915909], [1.346261, 4.045693, 1.883618], [9.418164, 4.043968, 1.915909], [4.031332, 4.034172, 1.915909], [6.721573, 1.370419, 1.915909], [2.661386, 2.711847, 3.746328], [2.680107, 5.360817, 3.746328], [5.376452, 2.702296, 3.99582], [8.072797, 0.043775, 3.746328], [8.091518, 2.692744, 3.746328], [2.974607, 6.222571, 13.501535], [7.778296, -0.81798, 13.501535], [7.229764, 2.987245, 13.501535], [9.406642, 1.358899, 13.75523], [3.523139, 2.417346, 13.501535], [7.535001, 1.101433, 11.684299], [1.603727, 2.174051, 11.684299], [9.149176, 3.230541, 11.684299], [3.217904, 4.303159, 11.684299], [5.376452, 2.702296, 11.64695], [9.406642, 1.358899, 9.779646], [3.477652, 2.432725, 9.77601], [2.959228, 6.177083, 9.77601], [7.793675, -0.772492, 9.77601], [7.275251, 2.971866, 9.77601], [3.214876, 4.304572, 7.867463], [8.063245, -2.671292, 7.902566], [7.538029, 1.100019, 7.867463], [1.605141, 2.177079, 7.867463], [9.147763, 3.227512, 7.867463], [7.779971, -0.811765, 6.044432], [7.235978, 2.98557, 6.044432], [9.406642, 1.358899, 5.781207], [3.516924, 2.419021, 6.044432], [2.972932, 6.216357, 6.044432], [2.720527, 0.011232, 15.786512], [8.032376, 5.393359, 15.786512], [5.372182, -0.015367, 15.786512], [5.376452, 2.702296, 15.534026], [5.380723, 5.419959, 15.786512], [4.044434, 1.362132, 17.604597], [6.72308, -1.339273, 17.604597], [4.029822, 6.743866, 17.604597], [6.708469, 4.04246, 17.604597], [4.033055, -1.327895, 17.642479], [5.376452, 2.702296, 0.007871], [5.36349, 5.378824, 0.01239], [2.679393, 0.028464, 0.01239], [8.073512, 5.376127, 0.01239], [5.389414, 0.025767, 0.01239], [6.708436, 4.035999, 1.92064], [4.033055, -1.327895, 1.896011], [4.044467, 1.368592, 1.92064], [6.729541, -1.339307, 1.92064], [4.023362, 6.743899, 1.92064], [8.056715, 5.378388, 3.720287], [5.387153, 0.008973, 3.720287], [8.063245, -2.671292, 3.99582], [5.365752, 5.395619, 3.720287], [2.696187, 0.026203, 3.720287], [5.660633, 0.84803, 13.501337], [5.092272, 4.556561, 13.501337], [1.857131, 0.299683, 13.501337], [4.033055, -1.327895, 13.753957], [8.895774, 5.104908, 13.501337], [4.849579, 6.471448, 11.684357], [6.980887, 4.862215, 11.684357], [3.772017, 0.542376, 11.684357], [5.903325, -1.066857, 11.684357], [8.063245, -2.671292, 11.64695], [4.033055, -1.327895, 9.765912], [8.850295, 5.117513, 9.773993], [5.648029, 0.802552, 9.773993], [5.104876, 4.602039, 9.773993], [1.902609, 0.287078, 9.773993], [5.921795, -1.063584, 7.875152], [5.376452, 2.702296, 7.902566], [4.831109, 6.468175, 7.875152], [6.98416, 4.843745, 7.875152], [3.768744, 0.560847, 7.875152], [5.058444, 4.526396, 6.023325], [1.826966, 0.333511, 6.023325], [4.033055, -1.327895, 5.755006], [8.925939, 5.071081, 6.023325], [5.69446, 0.878195, 6.023325]]}, "relaxed_by_dft_angstrom": {"symbols": ["Rh", "Rh", "Rh", "Rh", "Rh", "Rh", "Rh", "Rh", "Rh", "Rh", "Rh", "Rh", "Rh", "Rh", "Rh", "Rh", "Rh", "Rh", "Rh", "Rh", "Rh", "Rh", "Rh", "Rh", "Rh", "Rh", "Rh", "Rh", "Rh", "Rh", "Rh", "Rh", "Rh", "Rh", "Rh", "Rh", "Rh", "Rh", "Rh", "Rh", "Rh", "Rh", "Rh", "Rh", "Rh", "Rh", "Rh", "Rh", "Rh", "Rh", "Rh", "Rh", "Rh", "Rh", "Rh", "Rh", "Rh", "Rh", "Rh", "Rh", "Rh", "Rh", "Rh", "Rh", "Rh", "Rh", "Rh", "Rh", "Rh", "Rh", "Rh", "Rh", "Rh", "Rh", "Rh", "Rh", "Rh", "Rh", "Rh", "Rh", "Rh", "Rh", "Rh", "Rh", "Rh", "Rh", "Rh", "Rh", "Rh", "Rh", "Rh", "Rh", "Rh", "Rh", "Rh", "Rh", "Rh", "Au", "Rh", "Rh"], "cell": [[8.060381, -2.686794, 0.0], [2.686794, 8.060381, 0.0], [0.0, 0.0, 19.503282]], "positions": [[8.093129, 2.699982, 15.786729], [2.659774, 2.704609, 15.786729], [2.687345, 5.359206, 15.786729], [8.063245, -2.671292, 15.537777], [8.065559, 0.045386, 15.786729], [9.419668, 4.050877, 17.601878], [4.03824, 4.032667, 17.601878], [6.714664, 1.371924, 17.601878], [1.333236, 1.353715, 17.601878], [1.346261, 4.045693, 17.638008], [0.002864, 0.015502, 0.009048], [8.053549, 0.004336, 0.01004], [8.05208, 2.711992, 0.01004], [2.700824, 2.692599, 0.01004], [2.699355, 5.400255, 0.01004], [1.335624, 1.358688, 1.918216], [1.346261, 4.045693, 1.88747], [9.41728, 4.045904, 1.918216], [4.033266, 4.035055, 1.918216], [6.719637, 1.369536, 1.918216], [2.662925, 2.710117, 3.747014], [2.681837, 5.362356, 3.747014], [5.376452, 2.702296, 3.993012], [8.071067, 0.042235, 3.747014], [8.089979, 2.694474, 3.747014], [2.973682, 6.221944, 13.501799], [7.779222, -0.817353, 13.501799], [7.230391, 2.986319, 13.501799], [9.406642, 1.358899, 13.750401], [3.522513, 2.418273, 13.501799], [7.535633, 1.101894, 11.683958], [1.603266, 2.174683, 11.683958], [9.149637, 3.229909, 11.683958], [3.217271, 4.302698, 11.683958], [5.376452, 2.702296, 11.646712], [9.406642, 1.358899, 9.780611], [3.478451, 2.433232, 9.773707], [2.958722, 6.177883, 9.773707], [7.794182, -0.773291, 9.773707], [7.274452, 2.971359, 9.773707], [3.216785, 4.303584, 7.867088], [8.063245, -2.671292, 7.898995], [7.536119, 1.101007, 7.867088], [1.604153, 2.175169, 7.867088], [9.148751, 3.229422, 7.867088], [7.777605, -0.809426, 6.044618], [7.238318, 2.987937, 6.044618], [9.406642, 1.358899, 5.787539], [3.514586, 2.416655, 6.044618], [2.975299, 6.214017, 6.044618], [2.719532, 0.011155, 15.786751], [8.033372, 5.393436, 15.786751], [5.372105, -0.014372, 15.786751], [5.376452, 2.702296, 15.537777], [5.380799, 5.418963, 15.786751], [4.04491, 1.361856, 17.605127], [6.722806, -1.33975, 17.605127], [4.030098, 6.744342, 17.605127], [6.707993, 4.042735, 17.605127], [4.033055, -1.327895, 17.642446], [5.376452, 2.702296, 0.009048], [5.363072, 5.37823, 0.011442], [2.678799, 0.028883, 0.011442], [8.074105, 5.375709, 0.011442], [5.389832, 0.026361, 0.011442], [6.708651, 4.037433, 1.918869], [4.033055, -1.327895, 1.893733], [4.044253, 1.367159, 1.918869], [6.728108, -1.339093, 1.918869], [4.024796, 6.743685, 1.918869], [8.059386, 5.374057, 3.720488], [5.391485, 0.011643, 3.720488], [8.063245, -2.671292, 3.993012], [5.361419, 5.392949, 3.720488], [2.693518, 0.030535, 3.720488], [5.660282, 0.847657, 13.501506], [5.092621, 4.556934, 13.501506], [1.857503, 0.299333, 13.501506], [4.033055, -1.327895, 13.750149], [8.895401, 5.105259, 13.501506], [4.84857, 6.470771, 11.684476], [6.981564, 4.861207, 11.684476], [3.77134, 0.543384, 11.684476], [5.904334, -1.06618, 11.684476], [8.063245, -2.671292, 11.646712], [4.033055, -1.327895, 9.770349], [8.850316, 5.117946, 9.774427], [5.647595, 0.802573, 9.774427], [5.105309, 4.602019, 9.774427], [1.902587, 0.286645, 9.774427], [5.920238, -1.065785, 7.877502], [5.376452, 2.702296, 7.898995], [4.832666, 6.470377, 7.877502], [6.981958, 4.845303, 7.877502], [3.770945, 0.559288, 7.877502], [5.058655, 4.526441, 6.022168], [1.82701, 0.333299, 6.022168], [4.033055, -1.327895, 5.755844], [8.925894, 5.071292, 6.022168], [5.694249, 0.87815, 6.022168]]}}, {"cell": "Σ5(100) twist boundary with one Au", "site": "in place of one Rh, 0.1 Å from site 1, with like sites only 2.46 Å apart, 10 neighbours at 2.53–2.81 Å and the next at 3.34", "energy_from_the_grain_eV": -0.315, "k_mesh": [4, 4, 2], "energy_eV": -648263.990266378, "stress_GPa": [[0.1263, 0.0521, 0.295], [0.0521, 0.2405, 0.0396], [0.295, 0.0396, -0.9571]], "total_site_moment_bohr_magnetons": 0.0, "start_made_by": "relaxation in the learned potential PET-OMat", "start_angstrom": {"symbols": ["Rh", "Rh", "Rh", "Rh", "Rh", "Rh", "Rh", "Rh", "Rh", "Rh", "Rh", "Rh", "Rh", "Rh", "Rh", "Rh", "Rh", "Rh", "Rh", "Rh", "Rh", "Rh", "Rh", "Rh", "Rh", "Rh", "Rh", "Rh", "Rh", "Rh", "Rh", "Rh", "Rh", "Rh", "Rh", "Rh", "Rh", "Rh", "Rh", "Rh", "Rh", "Rh", "Rh", "Rh", "Rh", "Rh", "Rh", "Rh", "Rh", "Rh", "Rh", "Rh", "Rh", "Rh", "Rh", "Rh", "Rh", "Rh", "Rh", "Rh", "Rh", "Rh", "Rh", "Rh", "Rh", "Rh", "Rh", "Rh", "Rh", "Rh", "Rh", "Rh", "Rh", "Rh", "Au", "Rh", "Rh", "Rh", "Rh", "Rh", "Rh", "Rh", "Rh", "Rh", "Rh", "Rh", "Rh", "Rh", "Rh", "Rh", "Rh", "Rh", "Rh", "Rh", "Rh", "Rh", "Rh", "Rh", "Rh", "Rh"], "cell": [[8.060381, -2.686794, 0.0], [2.686794, 8.060381, 0.0], [0.0, 0.0, 19.503282]], "positions": [[8.116846, 2.698559, 15.776403], [2.679326, 2.705583, 15.788988], [2.713183, 5.355579, 15.778323], [8.077536, -2.671905, 15.531035], [8.091774, 0.04362, 15.784573], [9.440215, 4.054012, 17.597485], [4.06363, 4.033426, 17.597062], [6.747602, 1.365526, 17.601493], [1.358927, 1.354355, 17.600412], [1.378542, 4.051601, 17.639409], [0.033949, 0.01369, 0.006931], [8.079803, 0.004185, 0.008263], [8.077936, 2.716545, 0.002072], [2.731219, 2.687763, 0.006283], [2.723303, 5.401334, -0.00098], [1.356911, 1.372044, 1.893338], [1.37622, 4.057998, 1.874786], [9.441385, 4.052247, 1.921641], [4.063842, 4.039386, 1.912651], [6.753385, 1.368583, 1.915612], [2.68819, 2.757707, 3.740174], [2.713709, 5.367199, 3.742732], [5.395134, 2.700111, 3.997048], [8.111605, 0.045117, 3.735029], [8.11727, 2.697744, 3.749357], [2.947784, 6.224392, 13.492265], [7.755479, -0.81768, 13.503266], [7.206997, 2.985486, 13.503731], [9.392567, 1.359566, 13.750907], [3.500454, 2.415308, 13.495727], [7.51201, 1.097194, 11.684247], [1.58449, 2.174314, 11.683974], [9.118343, 3.229127, 11.68304], [3.189937, 4.30627, 11.683006], [5.350981, 2.702565, 11.64477], [9.37615, 1.359167, 9.772703], [3.451667, 2.4305, 9.772448], [2.934159, 6.174334, 9.775281], [7.762597, -0.768846, 9.77614], [7.244962, 2.974635, 9.7706], [3.187628, 4.306569, 7.858857], [8.018105, -2.671586, 7.921607], [7.5048, 1.0999, 7.859467], [1.574711, 2.186596, 7.87221], [9.116114, 3.224819, 7.862102], [7.745702, -0.816054, 6.030592], [7.205346, 2.982381, 6.03134], [9.379678, 1.364126, 5.788358], [3.483095, 2.411669, 6.041443], [2.945811, 6.224696, 6.043897], [2.74332, 0.013291, 15.775862], [8.055335, 5.396127, 15.787357], [5.39813, -0.014403, 15.78148], [5.388163, 2.703829, 15.531236], [5.407086, 5.420077, 15.784377], [4.070985, 1.362679, 17.598085], [6.749986, -1.340442, 17.598445], [4.055237, 6.745021, 17.597347], [6.728807, 4.03726, 17.600585], [4.059834, -1.325222, 17.636807], [5.411309, 2.70595, 0.002299], [5.390924, 5.382574, 0.005728], [2.7061, 0.028267, 0.01558], [8.104026, 5.374898, 0.005442], [5.417743, 0.029718, 0.007807], [6.73572, 4.038721, 1.916697], [4.081269, -1.339309, 1.857], [4.102308, 1.386523, 1.886937], [6.758194, -1.347478, 1.920243], [4.038563, 6.722852, 1.89142], [8.052051, 5.394172, 3.739585], [5.461927, -0.018605, 3.749311], [8.029046, -2.675881, 4.002414], [5.414901, 5.377557, 3.736408], [2.773076, 0.025028, 3.816863], [5.636546, 0.849333, 13.494419], [5.064891, 4.556865, 13.505063], [1.834794, 0.297426, 13.500772], [4.018349, -1.326974, 13.750027], [8.87338, 5.103888, 13.494923], [4.823913, 6.470249, 11.681954], [6.953521, 4.859554, 11.686756], [3.748504, 0.540829, 11.68094], [5.877015, -1.067625, 11.683328], [8.036978, -2.668942, 11.643136], [4.004715, -1.330959, 9.775322], [8.821385, 5.115166, 9.775709], [5.621797, 0.806514, 9.771871], [5.077843, 4.597338, 9.774925], [1.874026, 0.287383, 9.775093], [5.875583, -1.064834, 7.865684], [5.344822, 2.702725, 7.892832], [4.819115, 6.459114, 7.869918], [6.953912, 4.855392, 7.861827], [3.746964, 0.540522, 7.861313], [5.063066, 4.554456, 6.033386], [1.781992, 0.306477, 6.11999], [4.026295, -1.353428, 5.842661], [8.871106, 5.098976, 6.04669], [5.626424, 0.849987, 6.042925]]}, "relaxed_by_dft_angstrom": {"symbols": ["Rh", "Rh", "Rh", "Rh", "Rh", "Rh", "Rh", "Rh", "Rh", "Rh", "Rh", "Rh", "Rh", "Rh", "Rh", "Rh", "Rh", "Rh", "Rh", "Rh", "Rh", "Rh", "Rh", "Rh", "Rh", "Rh", "Rh", "Rh", "Rh", "Rh", "Rh", "Rh", "Rh", "Rh", "Rh", "Rh", "Rh", "Rh", "Rh", "Rh", "Rh", "Rh", "Rh", "Rh", "Rh", "Rh", "Rh", "Rh", "Rh", "Rh", "Rh", "Rh", "Rh", "Rh", "Rh", "Rh", "Rh", "Rh", "Rh", "Rh", "Rh", "Rh", "Rh", "Rh", "Rh", "Rh", "Rh", "Rh", "Rh", "Rh", "Rh", "Rh", "Rh", "Rh", "Au", "Rh", "Rh", "Rh", "Rh", "Rh", "Rh", "Rh", "Rh", "Rh", "Rh", "Rh", "Rh", "Rh", "Rh", "Rh", "Rh", "Rh", "Rh", "Rh", "Rh", "Rh", "Rh", "Rh", "Rh", "Rh"], "cell": [[8.060381, -2.686794, 0.0], [2.686794, 8.060381, 0.0], [0.0, 0.0, 19.503282]], "positions": [[8.119455, 2.700623, 15.776194], [2.684513, 2.707509, 15.791124], [2.718295, 5.356089, 15.776712], [8.081729, -2.669603, 15.53473], [8.097525, 0.043164, 15.786176], [9.443736, 4.053716, 17.597279], [4.066953, 4.033971, 17.596884], [6.751101, 1.368373, 17.60139], [1.361696, 1.356307, 17.60085], [1.383353, 4.053777, 17.640458], [0.037877, 0.01471, 0.006855], [8.081911, 0.005963, 0.00967], [8.081604, 2.717369, 0.001858], [2.734627, 2.688349, 0.004604], [2.727267, 5.402556, 0.000483], [1.362972, 1.373192, 1.892124], [1.379689, 4.060831, 1.877109], [9.447205, 4.053452, 1.920668], [4.065861, 4.038686, 1.912563], [6.756476, 1.369393, 1.918099], [2.6943, 2.7573, 3.73741], [2.719458, 5.371686, 3.743541], [5.398924, 2.701156, 3.996236], [8.118499, 0.042569, 3.734024], [8.11995, 2.701147, 3.750425], [2.942789, 6.223929, 13.491477], [7.750348, -0.816297, 13.505965], [7.20536, 2.982898, 13.504279], [9.388884, 1.358116, 13.746271], [3.495351, 2.41339, 13.495898], [7.508285, 1.096449, 11.683729], [1.580211, 2.172824, 11.683667], [9.115069, 3.229604, 11.682006], [3.186706, 4.304845, 11.682729], [5.34626, 2.701946, 11.646294], [9.371393, 1.357876, 9.772907], [3.446597, 2.429344, 9.772895], [2.931447, 6.172708, 9.775731], [7.758232, -0.770345, 9.775074], [7.241149, 2.973792, 9.77082], [3.183951, 4.304632, 7.859469], [8.013292, -2.672047, 7.916995], [7.501104, 1.09996, 7.86028], [1.569955, 2.184609, 7.869984], [9.113368, 3.223979, 7.862863], [7.735952, -0.813192, 6.027562], [7.204322, 2.979461, 6.030844], [9.378638, 1.36089, 5.790744], [3.477699, 2.41026, 6.04262], [2.940575, 6.220963, 6.045049], [2.745579, 0.015876, 15.775331], [8.061, 5.3979, 15.789293], [5.405287, -0.012272, 15.782371], [5.39273, 2.705171, 15.532157], [5.413274, 5.418498, 15.785291], [4.075745, 1.362553, 17.597169], [6.752633, -1.338809, 17.600956], [4.058148, 6.746063, 17.595773], [6.732541, 4.038186, 17.602385], [4.063419, -1.323993, 17.634598], [5.414125, 2.70653, 0.003933], [5.39563, 5.383644, 0.004097], [2.709329, 0.027755, 0.012081], [8.108251, 5.377148, 0.006184], [5.419222, 0.031103, 0.009136], [6.73818, 4.038679, 1.914548], [4.080836, -1.338389, 1.861109], [4.105978, 1.384621, 1.887387], [6.761082, -1.346433, 1.918593], [4.045348, 6.725532, 1.89262], [8.056851, 5.39459, 3.736448], [5.474333, -0.017935, 3.752559], [8.031638, -2.67227, 4.000763], [5.418869, 5.373037, 3.735461], [2.772343, 0.032048, 3.813493], [5.630393, 0.847589, 13.493147], [5.059535, 4.558434, 13.507359], [1.833094, 0.29545, 13.501514], [4.015207, -1.327008, 13.746505], [8.86904, 5.102158, 13.494818], [4.820533, 6.469126, 11.682037], [6.948847, 4.859163, 11.687638], [3.744371, 0.539935, 11.679838], [5.873993, -1.068494, 11.683242], [8.034147, -2.66867, 11.644645], [4.000272, -1.332564, 9.773829], [8.815774, 5.114148, 9.777602], [5.61911, 0.80556, 9.771718], [5.07519, 4.595107, 9.77439], [1.868864, 0.285341, 9.773098], [5.869924, -1.066962, 7.864991], [5.340094, 2.701734, 7.892757], [4.814799, 6.459625, 7.869558], [6.949753, 4.854429, 7.860346], [3.742059, 0.539007, 7.863584], [5.059647, 4.554315, 6.032577], [1.779844, 0.304345, 6.125759], [4.026825, -1.356877, 5.838022], [8.867424, 5.097163, 6.047928], [5.618965, 0.850328, 6.04462]]}}, {"cell": "Σ5(100) twist boundary with one Au", "site": "in place of one Rh, 0.0 Å from site 4, 12 neighbours at 2.72–2.73 Å and the next at 3.80", "energy_from_the_grain_eV": 0.026, "k_mesh": [4, 4, 2], "energy_eV": -648263.6496298802, "stress_GPa": [[0.0975, 0.0, -0.0], [0.0, 0.0975, -0.0], [-0.0, -0.0, -0.9205]], "total_site_moment_bohr_magnetons": 0.0, "start_made_by": "relaxation in the learned potential PET-OMat", "start_angstrom": {"symbols": ["Rh", "Rh", "Rh", "Rh", "Rh", "Rh", "Rh", "Rh", "Rh", "Rh", "Rh", "Rh", "Rh", "Rh", "Rh", "Rh", "Rh", "Rh", "Rh", "Rh", "Rh", "Rh", "Rh", "Rh", "Rh", "Rh", "Rh", "Rh", "Rh", "Rh", "Rh", "Rh", "Rh", "Rh", "Rh", "Rh", "Rh", "Rh", "Rh", "Rh", "Rh", "Rh", "Rh", "Rh", "Rh", "Rh", "Rh", "Rh", "Rh", "Rh", "Rh", "Rh", "Rh", "Rh", "Rh", "Rh", "Rh", "Rh", "Rh", "Rh", "Au", "Rh", "Rh", "Rh", "Rh", "Rh", "Rh", "Rh", "Rh", "Rh", "Rh", "Rh", "Rh", "Rh", "Rh", "Rh", "Rh", "Rh", "Rh", "Rh", "Rh", "Rh", "Rh", "Rh", "Rh", "Rh", "Rh", "Rh", "Rh", "Rh", "Rh", "Rh", "Rh", "Rh", "Rh", "Rh", "Rh", "Rh", "Rh", "Rh"], "cell": [[8.060381, -2.686794, 0.0], [2.686794, 8.060381, 0.0], [0.0, 0.0, 19.503282]], "positions": [[8.099678, 2.700275, 15.774016], [2.653226, 2.704317, 15.774016], [2.687438, 5.360219, 15.776798], [8.063245, -2.671292, 15.524721], [8.065466, 0.044372, 15.776798], [9.422395, 4.050192, 17.600037], [4.016851, 4.054299, 17.574757], [6.736054, 1.350292, 17.574757], [1.33051, 1.3544, 17.600037], [1.346261, 4.045693, 17.635749], [0.002864, 0.015502, 0.015311], [8.046654, 0.003481, 0.015311], [8.097137, 2.720331, 0.015311], [2.655767, 2.684261, 0.015311], [2.706249, 5.40111, 0.015311], [1.33051, 1.3544, 1.933868], [1.346261, 4.045693, 1.898155], [9.422395, 4.050192, 1.933868], [4.016851, 4.054299, 1.959148], [6.736054, 1.350292, 1.959148], [2.653226, 2.704317, 3.759889], [2.687438, 5.360219, 3.757106], [5.376452, 2.702296, 3.996215], [8.065466, 0.044372, 3.757106], [8.099678, 2.700275, 3.759889], [2.971289, 6.221988, 13.49271], [7.781614, -0.817396, 13.49271], [7.229047, 2.986345, 13.492153], [9.406642, 1.358899, 13.741532], [3.523856, 2.418246, 13.492153], [7.536427, 1.097447, 11.67636], [1.607936, 2.175503, 11.675745], [9.144968, 3.229089, 11.675745], [3.216478, 4.307144, 11.67636], [5.376452, 2.702296, 11.637298], [9.406642, 1.358899, 9.766952], [3.478107, 2.430129, 9.766952], [2.961184, 6.177469, 9.766952], [7.791719, -0.772877, 9.766952], [7.274796, 2.974462, 9.766952], [3.216478, 4.307144, 7.857545], [8.063245, -2.671292, 7.896187], [7.536427, 1.097447, 7.857545], [1.607936, 2.175503, 7.85816], [9.144968, 3.229089, 7.85816], [7.781614, -0.817396, 6.041194], [7.229047, 2.986345, 6.041752], [9.406642, 1.358899, 5.792373], [3.523856, 2.418246, 6.041752], [2.971289, 6.221988, 6.041194], [2.718528, 0.013281, 15.776798], [8.034375, 5.39131, 15.776798], [5.374431, -0.02093, 15.774016], [5.376452, 2.702296, 15.537691], [5.378474, 5.425522, 15.774016], [4.024448, 1.342695, 17.574757], [6.724348, -1.343646, 17.600037], [4.028555, 6.748238, 17.600037], [6.728455, 4.061896, 17.574757], [4.033055, -1.327895, 17.635749], [5.376452, 2.702296, 0.015311], [5.358417, 5.422981, 0.015311], [2.677638, 0.032094, 0.015311], [8.075267, 5.372498, 0.015311], [5.394487, -0.018389, 0.015311], [6.728455, 4.061896, 1.959148], [4.033055, -1.327895, 1.898155], [4.024448, 1.342695, 1.959148], [6.724348, -1.343646, 1.933868], [4.028555, 6.748238, 1.933868], [8.034375, 5.39131, 3.757106], [5.374431, -0.02093, 3.759889], [8.063245, -2.671292, 4.009185], [5.378474, 5.425522, 3.759889], [2.718528, 0.013281, 3.757106], [5.660501, 0.849701, 13.492153], [5.092404, 4.554891, 13.492153], [1.856761, 0.297133, 13.49271], [4.033055, -1.327895, 13.741532], [8.896144, 5.107458, 13.49271], [4.849659, 6.470812, 11.675745], [6.9813, 4.86227, 11.67636], [3.771603, 0.542322, 11.67636], [5.903245, -1.06622, 11.675745], [8.063245, -2.671292, 11.637717], [4.033055, -1.327895, 9.766952], [8.851625, 5.117564, 9.766952], [5.648619, 0.803951, 9.766952], [5.104286, 4.60064, 9.766952], [1.901279, 0.287027, 9.766952], [5.903245, -1.06622, 7.85816], [5.376452, 2.702296, 7.896606], [4.849659, 6.470812, 7.85816], [6.9813, 4.86227, 7.857545], [3.771603, 0.542322, 7.857545], [5.092404, 4.554891, 6.041752], [1.856761, 0.297133, 6.041194], [4.033055, -1.327895, 5.792373], [8.896144, 5.107458, 6.041194], [5.660501, 0.849701, 6.041752]]}, "relaxed_by_dft_angstrom": {"symbols": ["Rh", "Rh", "Rh", "Rh", "Rh", "Rh", "Rh", "Rh", "Rh", "Rh", "Rh", "Rh", "Rh", "Rh", "Rh", "Rh", "Rh", "Rh", "Rh", "Rh", "Rh", "Rh", "Rh", "Rh", "Rh", "Rh", "Rh", "Rh", "Rh", "Rh", "Rh", "Rh", "Rh", "Rh", "Rh", "Rh", "Rh", "Rh", "Rh", "Rh", "Rh", "Rh", "Rh", "Rh", "Rh", "Rh", "Rh", "Rh", "Rh", "Rh", "Rh", "Rh", "Rh", "Rh", "Rh", "Rh", "Rh", "Rh", "Rh", "Rh", "Au", "Rh", "Rh", "Rh", "Rh", "Rh", "Rh", "Rh", "Rh", "Rh", "Rh", "Rh", "Rh", "Rh", "Rh", "Rh", "Rh", "Rh", "Rh", "Rh", "Rh", "Rh", "Rh", "Rh", "Rh", "Rh", "Rh", "Rh", "Rh", "Rh", "Rh", "Rh", "Rh", "Rh", "Rh", "Rh", "Rh", "Rh", "Rh", "Rh"], "cell": [[8.060381, -2.686794, 0.0], [2.686794, 8.060381, 0.0], [0.0, 0.0, 19.503282]], "positions": [[8.099678, 2.700275, 15.774016], [2.653226, 2.704317, 15.774016], [2.687438, 5.360219, 15.776798], [8.063245, -2.671292, 15.52472], [8.065466, 0.044372, 15.776798], [9.422394, 4.050192, 17.600037], [4.016851, 4.054299, 17.574757], [6.736053, 1.350292, 17.574757], [1.33051, 1.3544, 17.600037], [1.346261, 4.045693, 17.635749], [0.002864, 0.015502, 0.015311], [8.046654, 0.003481, 0.015311], [8.097137, 2.720331, 0.015311], [2.655767, 2.684261, 0.015311], [2.70625, 5.40111, 0.015311], [1.33051, 1.3544, 1.933868], [1.346261, 4.045693, 1.898155], [9.422394, 4.050192, 1.933868], [4.016851, 4.054299, 1.959148], [6.736053, 1.350292, 1.959148], [2.653226, 2.704317, 3.759889], [2.687438, 5.360219, 3.757106], [5.376452, 2.702296, 3.996214], [8.065466, 0.044372, 3.757106], [8.099678, 2.700275, 3.759889], [2.971289, 6.221988, 13.49271], [7.781614, -0.817396, 13.49271], [7.229047, 2.986345, 13.492153], [9.406642, 1.358899, 13.741532], [3.523857, 2.418247, 13.492153], [7.536426, 1.097447, 11.67636], [1.607936, 2.175503, 11.675745], [9.144968, 3.229089, 11.675745], [3.216478, 4.307144, 11.67636], [5.376452, 2.702296, 11.637298], [9.406642, 1.358899, 9.766952], [3.478107, 2.430129, 9.766952], [2.961184, 6.177469, 9.766952], [7.79172, -0.772877, 9.766952], [7.274796, 2.974462, 9.766952], [3.216478, 4.307144, 7.857545], [8.063245, -2.671292, 7.896187], [7.536426, 1.097447, 7.857545], [1.607936, 2.175503, 7.85816], [9.144968, 3.229089, 7.85816], [7.781614, -0.817396, 6.041194], [7.229047, 2.986345, 6.041752], [9.406642, 1.358899, 5.792373], [3.523857, 2.418247, 6.041752], [2.971289, 6.221988, 6.041194], [2.718528, 0.013282, 15.776798], [8.034375, 5.39131, 15.776798], [5.374431, -0.02093, 15.774016], [5.376452, 2.702296, 15.53769], [5.378473, 5.425522, 15.774016], [4.024448, 1.342695, 17.574757], [6.724348, -1.343646, 17.600037], [4.028556, 6.748238, 17.600037], [6.728455, 4.061897, 17.574757], [4.033055, -1.327895, 17.635749], [5.376452, 2.702296, 0.015311], [5.358417, 5.422981, 0.015311], [2.677637, 0.032094, 0.015311], [8.075266, 5.372498, 0.015311], [5.394487, -0.018389, 0.015311], [6.728455, 4.061897, 1.959148], [4.033055, -1.327895, 1.898155], [4.024448, 1.342695, 1.959148], [6.724348, -1.343646, 1.933868], [4.028556, 6.748238, 1.933868], [8.034375, 5.39131, 3.757106], [5.374431, -0.02093, 3.759889], [8.063245, -2.671292, 4.009184], [5.378473, 5.425522, 3.759889], [2.718528, 0.013282, 3.757106], [5.660501, 0.849701, 13.492153], [5.092403, 4.554891, 13.492153], [1.85676, 0.297133, 13.49271], [4.033055, -1.327895, 13.741532], [8.896144, 5.107458, 13.49271], [4.849659, 6.470812, 11.675745], [6.9813, 4.86227, 11.67636], [3.771603, 0.542322, 11.67636], [5.903245, -1.06622, 11.675745], [8.063245, -2.671292, 11.637717], [4.033055, -1.327895, 9.766952], [8.851625, 5.117564, 9.766952], [5.648618, 0.803951, 9.766952], [5.104285, 4.60064, 9.766952], [1.901279, 0.287028, 9.766952], [5.903245, -1.06622, 7.85816], [5.376452, 2.702296, 7.896606], [4.849659, 6.470812, 7.85816], [6.9813, 4.86227, 7.857545], [3.771603, 0.542322, 7.857545], [5.092403, 4.554891, 6.041752], [1.85676, 0.297133, 6.041194], [4.033055, -1.327895, 5.792373], [8.896144, 5.107458, 6.041194], [5.660501, 0.849701, 6.041752]]}}], "run_times": ["r²SCAN equation of state in the DFT code (1 atoms): 7 s on 16 vCPUs (AMD EPYC).", "vibrations with the learned potential PET-OMat (108 atoms): 112 s on 16 vCPUs (AMD EPYC).", "search for sites, and vibrations, with the learned potential PET-OMat, 4 runs (88 to 108 atoms): 65 to 189 s each on 16 vCPUs (AMD EPYC, Intel Xeon).", "r²SCAN relaxation, 14 runs (88 to 108 atoms): 40 to 478 s each on 16 vCPUs (AMD EPYC).", "search for the boundary's structure with the learned potential PET-OMat, 3 runs (88 to 100 atoms): 59 to 96 s each on 16 vCPUs (AMD EPYC)."]}